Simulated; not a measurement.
{"series": "the As vacancy in a stack of In₀.₅Al₀.₅As on In₀.₅Ga₀.₅As(001), by its depth at interface 1, the (001) interface of In₀.₅Ga₀.₅As under In₀.₅Al₀.₅As", "what_changes": "its depth, and with it the local bonds and strain, and the potential of any built-in field, which in a glass is an accident of this small cell", "about": "These values are gathered from the members' own records, and the series may have further members that aren't given here. A pair of members is compared in the methods that have both. The methods disagree on it if two put it in opposite orders, each by more than any stated margin, and it's otherwise too close to tell if one is within that margin. Signs are counted likewise. A percentage is null where the mean size is within the margin. Agreement between methods doesn't show that they're right.", "quantities": [{"quantity": "the level +3/+2, in eV over the valence edge of In₀.₅Ga₀.₅As", "methods_and_checks": ["Plane-wave PAW DFT, with waves that fade out about a cutoff of 510 eV and end at 561, the one k-point (¼, ¼, ¼) and 0.01 eV of Gaussian smearing. The meta-GGA r²SCAN and the screened hybrid HSE06 each relaxed all the atoms, at a fixed lattice. Each cell is a periodic stack of 200 to 350 atoms or so, and a charge's images are corrected for in a model of layered dielectrics. Each charge has the lowest form that a search found near that site with the charge kept at the defect. Where a level lies outside the stack's gap, one of its charges is only metastable, and may lie several eV over a form that gives its carrier to the bands. A layer's band edges are calculated apart, in the same functional on a k-mesh, and lined up by the potential at its inner atoms. They are the bulk material's, and lack a thin layer's confinement, though a monolayer's are those of the lone sheet. A crystal's have r²SCAN's shift from spin–orbit coupling, which nothing else has, and a glass's lie in the tails of its bands. Against 10 measured levels of dangling bonds at Si and SiC under SiO₂, HSE06 was 0.58 eV off on average (28% of the gap). That failed our check, as it did no better between like cases than predicting no change. On Si its +1/0 levels were on average 0.31 eV too low (28%), and its 0/−1 levels 0.13 eV too high (12%). On SiC those of a C adatom over a second-layer C, which may not be the measured centre, were 2.01 eV too high (62%). Against 46 measured levels of main-group defects in bulk crystals, placed in the middle of such stacks' channels, HSE06 gave a value for 43, and was 0.13 eV off on average (7% of the gap). That missed our marks, but beat predicting no change between like cases. Against 24 measured levels of transition metals placed likewise, HSE06 was 0.18 eV off on average (13% of the gap). That passed our check. Against 7 measured valence offsets of heterojunctions, HSE06 was 0.12 eV off on average (23% of their size). That missed our marks, but beat predicting no change between like cases. HSE06's isotropic hyperfine couplings were a median of 22% from 9 measured ones. That missed our marks, but beat predicting no change between like cases."], "members": [{"member": "9.5 Å into the In₀.₅Ga₀.₅As from interface 2, the (001) interface of In₀.₅Al₀.₅As under In₀.₅Ga₀.₅As (at As54, which was bonded to two Ga and two In)", "note": "In HSE06 these two charges are never the lowest together. In HSE06's charge −3 a neighbouring In has moved into the vacant site and left its own, which makes another defect. So a level between such a charge and another joins two different defects. A cell of twice the area moves HSE06's energy of charge −1 by +0.26 eV and −3 by +0.18 eV, so the values aren't converged to better than that.", "HSE06": 0.01, "HISS": 0.17, "TASK": -0.26}, {"member": "6.6 Å into the In₀.₅Ga₀.₅As from interface 1, the (001) interface of In₀.₅Ga₀.₅As under In₀.₅Al₀.₅As (at As66, which was bonded to two Ga and two In)", "note": "In HSE06 these two charges are never the lowest together. In HSE06's charge −3 a neighbouring In has moved into the vacant site and left its own, which makes another defect. So a level between such a charge and another joins two different defects. A cell of twice the area moves HSE06's energy of charge −1 by +0.26 eV and −3 by +0.18 eV, so the values aren't converged to better than that.", "HSE06": 0.0, "HISS": 0.17, "TASK": -0.27}, {"member": "3.7 Å into the In₀.₅Ga₀.₅As from interface 1, the (001) interface of In₀.₅Ga₀.₅As under In₀.₅Al₀.₅As (at As86, which was bonded to two Ga and two In)", "note": "In HSE06 these two charges are never the lowest together. In HSE06's charge −3 a neighbouring In has moved into the vacant site and left its own, which makes another defect. So a level between such a charge and another joins two different defects. A cell of twice the area moves HSE06's energy of charge −1 by +0.25 eV and −3 by +0.18 eV, so the values aren't converged to better than that.", "HSE06": 0.0, "HISS": 0.16, "TASK": -0.27}, {"member": "0.7 Å into the In₀.₅Ga₀.₅As from interface 1, the (001) interface of In₀.₅Ga₀.₅As under In₀.₅Al₀.₅As (at As98, which was bonded to two In, one Al and one Ga)", "note": "In HSE06 these two charges are never the lowest together. In HSE06's charge −3 a neighbouring In has moved into the vacant site and left its own, which makes another defect. So a level between such a charge and another joins two different defects. A cell of twice the area moves HSE06's energy of charge −3 by +0.19 eV, so the values aren't converged to better than that.", "HSE06": -0.01, "HISS": 0.15, "TASK": -0.28}, {"member": "2.2 Å into the In₀.₅Al₀.₅As from interface 1, the (001) interface of In₀.₅Ga₀.₅As under In₀.₅Al₀.₅As (at As117, which was bonded to two Al and two In)", "note": "In HSE06 these two charges are never the lowest together. In HSE06's charge −3 a neighbouring In has moved into the vacant site and left its own, which makes another defect. So a level between such a charge and another joins two different defects. In HSE06 these atoms have left their sites in the clean stack, by up to 1.6 Å: in charge −2, In123. The energies and levels of such a charge include that rearrangement. A cell of twice the area moves HSE06's energy of charge −3 by +0.18 eV, so the values aren't converged to better than that.", "HSE06": -0.03, "HISS": 0.13, "TASK": -0.29}], "agreement": {"margin": 0.05, "HISS against HSE06": {"on_each_member's_sign": {"agree": 0, "disagree": 0, "too_close_to_tell": 5}, "on_each_pair's_order": {"agree": 0, "disagree": 0, "too_close_to_tell": 10}, "mean_difference": 0.162, "mean_absolute_difference_as_percent_of_the_mean_size": null, "mean_absolute_difference_in_changes_between_members_as_percent_of_their_mean_size": null}, "TASK against HSE06": {"on_each_member's_sign": {"agree": 0, "disagree": 0, "too_close_to_tell": 5}, "on_each_pair's_order": {"agree": 0, "disagree": 0, "too_close_to_tell": 10}, "mean_difference": -0.268, "mean_absolute_difference_as_percent_of_the_mean_size": null, "mean_absolute_difference_in_changes_between_members_as_percent_of_their_mean_size": null}}}, {"quantity": "the level +3/+1, in eV over the valence edge of In₀.₅Ga₀.₅As", "methods_and_checks": ["Plane-wave PAW DFT, with waves that fade out about a cutoff of 510 eV and end at 561, the one k-point (¼, ¼, ¼) and 0.01 eV of Gaussian smearing. The meta-GGA r²SCAN and the screened hybrid HSE06 each relaxed all the atoms, at a fixed lattice. Each cell is a periodic stack of 200 to 350 atoms or so, and a charge's images are corrected for in a model of layered dielectrics. Each charge has the lowest form that a search found near that site with the charge kept at the defect. Where a level lies outside the stack's gap, one of its charges is only metastable, and may lie several eV over a form that gives its carrier to the bands. A layer's band edges are calculated apart, in the same functional on a k-mesh, and lined up by the potential at its inner atoms. They are the bulk material's, and lack a thin layer's confinement, though a monolayer's are those of the lone sheet. A crystal's have r²SCAN's shift from spin–orbit coupling, which nothing else has, and a glass's lie in the tails of its bands. Against 10 measured levels of dangling bonds at Si and SiC under SiO₂, HSE06 was 0.58 eV off on average (28% of the gap). That failed our check, as it did no better between like cases than predicting no change. On Si its +1/0 levels were on average 0.31 eV too low (28%), and its 0/−1 levels 0.13 eV too high (12%). On SiC those of a C adatom over a second-layer C, which may not be the measured centre, were 2.01 eV too high (62%). Against 46 measured levels of main-group defects in bulk crystals, placed in the middle of such stacks' channels, HSE06 gave a value for 43, and was 0.13 eV off on average (7% of the gap). That missed our marks, but beat predicting no change between like cases. Against 24 measured levels of transition metals placed likewise, HSE06 was 0.18 eV off on average (13% of the gap). That passed our check. Against 7 measured valence offsets of heterojunctions, HSE06 was 0.12 eV off on average (23% of their size). That missed our marks, but beat predicting no change between like cases. HSE06's isotropic hyperfine couplings were a median of 22% from 9 measured ones. That missed our marks, but beat predicting no change between like cases."], "members": [{"member": "9.5 Å into the In₀.₅Ga₀.₅As from interface 2, the (001) interface of In₀.₅Al₀.₅As under In₀.₅Ga₀.₅As (at As54, which was bonded to two Ga and two In)", "note": "In HSE06's charge −3 a neighbouring In has moved into the vacant site and left its own, which makes another defect. So a level between such a charge and another joins two different defects. A cell of twice the area moves HSE06's energy of charge −1 by +0.26 eV and −3 by +0.18 eV, so the values aren't converged to better than that.", "HSE06": -0.28, "HISS": -0.11, "TASK": -0.52, "r²SCAN": -0.52}, {"member": "6.6 Å into the In₀.₅Ga₀.₅As from interface 1, the (001) interface of In₀.₅Ga₀.₅As under In₀.₅Al₀.₅As (at As66, which was bonded to two Ga and two In)", "note": "In HSE06's charge −3 a neighbouring In has moved into the vacant site and left its own, which makes another defect. So a level between such a charge and another joins two different defects. A cell of twice the area moves HSE06's energy of charge −1 by +0.26 eV and −3 by +0.18 eV, so the values aren't converged to better than that.", "HSE06": -0.29, "HISS": -0.12, "TASK": -0.52, "r²SCAN": -0.52}, {"member": "3.7 Å into the In₀.₅Ga₀.₅As from interface 1, the (001) interface of In₀.₅Ga₀.₅As under In₀.₅Al₀.₅As (at As86, which was bonded to two Ga and two In)", "note": "In HSE06's charge −3 a neighbouring In has moved into the vacant site and left its own, which makes another defect. So a level between such a charge and another joins two different defects. A cell of twice the area moves HSE06's energy of charge −1 by +0.25 eV and −3 by +0.18 eV, so the values aren't converged to better than that.", "HSE06": -0.29, "HISS": -0.12, "TASK": -0.53, "r²SCAN": -0.52}, {"member": "0.7 Å into the In₀.₅Ga₀.₅As from interface 1, the (001) interface of In₀.₅Ga₀.₅As under In₀.₅Al₀.₅As (at As98, which was bonded to two In, one Al and one Ga)", "note": "In HSE06's charge −3 a neighbouring In has moved into the vacant site and left its own, which makes another defect. So a level between such a charge and another joins two different defects. A cell of twice the area moves HSE06's energy of charge −3 by +0.19 eV, so the values aren't converged to better than that.", "HSE06": -0.3, "HISS": -0.13, "TASK": -0.54, "r²SCAN": -0.53}, {"member": "2.2 Å into the In₀.₅Al₀.₅As from interface 1, the (001) interface of In₀.₅Ga₀.₅As under In₀.₅Al₀.₅As (at As117, which was bonded to two Al and two In)", "note": "In HSE06's charge −3 a neighbouring In has moved into the vacant site and left its own, which makes another defect. So a level between such a charge and another joins two different defects. In HSE06 these atoms have left their sites in the clean stack, by up to 1.6 Å: in charge −2, In123. The energies and levels of such a charge include that rearrangement. A cell of twice the area moves HSE06's energy of charge −3 by +0.18 eV, so the values aren't converged to better than that.", "HSE06": -0.32, "HISS": -0.14, "TASK": -0.55, "r²SCAN": -0.54}], "agreement": {"margin": 0.05, "HISS against HSE06": {"on_each_member's_sign": {"agree": 5, "disagree": 0}, "on_each_pair's_order": {"agree": 0, "disagree": 0, "too_close_to_tell": 10}, "mean_difference": 0.172, "mean_absolute_difference_as_percent_of_the_mean_size": 58.1, "mean_absolute_difference_in_changes_between_members_as_percent_of_their_mean_size": null}, "TASK against HSE06": {"on_each_member's_sign": {"agree": 5, "disagree": 0}, "on_each_pair's_order": {"agree": 0, "disagree": 0, "too_close_to_tell": 10}, "mean_difference": -0.236, "mean_absolute_difference_as_percent_of_the_mean_size": 79.7, "mean_absolute_difference_in_changes_between_members_as_percent_of_their_mean_size": null}, "r²SCAN against HSE06": {"on_each_member's_sign": {"agree": 5, "disagree": 0}, "on_each_pair's_order": {"agree": 0, "disagree": 0, "too_close_to_tell": 10}, "mean_difference": -0.23, "mean_absolute_difference_as_percent_of_the_mean_size": 77.7, "mean_absolute_difference_in_changes_between_members_as_percent_of_their_mean_size": null}}}, {"quantity": "the level +2/+1, in eV over the valence edge of In₀.₅Ga₀.₅As", "methods_and_checks": ["Plane-wave PAW DFT, with waves that fade out about a cutoff of 510 eV and end at 561, the one k-point (¼, ¼, ¼) and 0.01 eV of Gaussian smearing. The meta-GGA r²SCAN and the screened hybrid HSE06 each relaxed all the atoms, at a fixed lattice. Each cell is a periodic stack of 200 to 350 atoms or so, and a charge's images are corrected for in a model of layered dielectrics. Each charge has the lowest form that a search found near that site with the charge kept at the defect. Where a level lies outside the stack's gap, one of its charges is only metastable, and may lie several eV over a form that gives its carrier to the bands. A layer's band edges are calculated apart, in the same functional on a k-mesh, and lined up by the potential at its inner atoms. They are the bulk material's, and lack a thin layer's confinement, though a monolayer's are those of the lone sheet. A crystal's have r²SCAN's shift from spin–orbit coupling, which nothing else has, and a glass's lie in the tails of its bands. Against 10 measured levels of dangling bonds at Si and SiC under SiO₂, HSE06 was 0.58 eV off on average (28% of the gap). That failed our check, as it did no better between like cases than predicting no change. On Si its +1/0 levels were on average 0.31 eV too low (28%), and its 0/−1 levels 0.13 eV too high (12%). On SiC those of a C adatom over a second-layer C, which may not be the measured centre, were 2.01 eV too high (62%). Against 46 measured levels of main-group defects in bulk crystals, placed in the middle of such stacks' channels, HSE06 gave a value for 43, and was 0.13 eV off on average (7% of the gap). That missed our marks, but beat predicting no change between like cases. Against 24 measured levels of transition metals placed likewise, HSE06 was 0.18 eV off on average (13% of the gap). That passed our check. Against 7 measured valence offsets of heterojunctions, HSE06 was 0.12 eV off on average (23% of their size). That missed our marks, but beat predicting no change between like cases. HSE06's isotropic hyperfine couplings were a median of 22% from 9 measured ones. That missed our marks, but beat predicting no change between like cases."], "members": [{"member": "9.5 Å into the In₀.₅Ga₀.₅As from interface 2, the (001) interface of In₀.₅Al₀.₅As under In₀.₅Ga₀.₅As (at As54, which was bonded to two Ga and two In)", "note": "In HSE06 these two charges are never the lowest together. In HSE06's charge −3 a neighbouring In has moved into the vacant site and left its own, which makes another defect. So a level between such a charge and another joins two different defects. A cell of twice the area moves HSE06's energy of charge −1 by +0.26 eV and −3 by +0.18 eV, so the values aren't converged to better than that.", "HSE06": -0.57, "HISS": -0.4, "TASK": -0.78}, {"member": "6.6 Å into the In₀.₅Ga₀.₅As from interface 1, the (001) interface of In₀.₅Ga₀.₅As under In₀.₅Al₀.₅As (at As66, which was bonded to two Ga and two In)", "note": "In HSE06 these two charges are never the lowest together. In HSE06's charge −3 a neighbouring In has moved into the vacant site and left its own, which makes another defect. So a level between such a charge and another joins two different defects. A cell of twice the area moves HSE06's energy of charge −1 by +0.26 eV and −3 by +0.18 eV, so the values aren't converged to better than that.", "HSE06": -0.58, "HISS": -0.4, "TASK": -0.78}, {"member": "3.7 Å into the In₀.₅Ga₀.₅As from interface 1, the (001) interface of In₀.₅Ga₀.₅As under In₀.₅Al₀.₅As (at As86, which was bonded to two Ga and two In)", "note": "In HSE06 these two charges are never the lowest together. In HSE06's charge −3 a neighbouring In has moved into the vacant site and left its own, which makes another defect. So a level between such a charge and another joins two different defects. A cell of twice the area moves HSE06's energy of charge −1 by +0.25 eV and −3 by +0.18 eV, so the values aren't converged to better than that.", "HSE06": -0.58, "HISS": -0.41, "TASK": -0.79}, {"member": "0.7 Å into the In₀.₅Ga₀.₅As from interface 1, the (001) interface of In₀.₅Ga₀.₅As under In₀.₅Al₀.₅As (at As98, which was bonded to two In, one Al and one Ga)", "note": "In HSE06 these two charges are never the lowest together. In HSE06's charge −3 a neighbouring In has moved into the vacant site and left its own, which makes another defect. So a level between such a charge and another joins two different defects. A cell of twice the area moves HSE06's energy of charge −3 by +0.19 eV, so the values aren't converged to better than that.", "HSE06": -0.59, "HISS": -0.41, "TASK": -0.8}, {"member": "2.2 Å into the In₀.₅Al₀.₅As from interface 1, the (001) interface of In₀.₅Ga₀.₅As under In₀.₅Al₀.₅As (at As117, which was bonded to two Al and two In)", "note": "In HSE06 these two charges are never the lowest together. In HSE06's charge −3 a neighbouring In has moved into the vacant site and left its own, which makes another defect. So a level between such a charge and another joins two different defects. In HSE06 these atoms have left their sites in the clean stack, by up to 1.6 Å: in charge −2, In123. The energies and levels of such a charge include that rearrangement. A cell of twice the area moves HSE06's energy of charge −3 by +0.18 eV, so the values aren't converged to better than that.", "HSE06": -0.6, "HISS": -0.41, "TASK": -0.81}], "agreement": {"margin": 0.05, "HISS against HSE06": {"on_each_member's_sign": {"agree": 5, "disagree": 0}, "on_each_pair's_order": {"agree": 0, "disagree": 0, "too_close_to_tell": 10}, "mean_difference": 0.178, "mean_absolute_difference_as_percent_of_the_mean_size": 30.5, "mean_absolute_difference_in_changes_between_members_as_percent_of_their_mean_size": null}, "TASK against HSE06": {"on_each_member's_sign": {"agree": 5, "disagree": 0}, "on_each_pair's_order": {"agree": 0, "disagree": 0, "too_close_to_tell": 10}, "mean_difference": -0.208, "mean_absolute_difference_as_percent_of_the_mean_size": 35.6, "mean_absolute_difference_in_changes_between_members_as_percent_of_their_mean_size": null}}}, {"quantity": "the level +1/0, in eV over the valence edge of In₀.₅Ga₀.₅As", "methods_and_checks": ["Plane-wave PAW DFT, with waves that fade out about a cutoff of 510 eV and end at 561, the one k-point (¼, ¼, ¼) and 0.01 eV of Gaussian smearing. The meta-GGA r²SCAN and the screened hybrid HSE06 each relaxed all the atoms, at a fixed lattice. Each cell is a periodic stack of 200 to 350 atoms or so, and a charge's images are corrected for in a model of layered dielectrics. Each charge has the lowest form that a search found near that site with the charge kept at the defect. Where a level lies outside the stack's gap, one of its charges is only metastable, and may lie several eV over a form that gives its carrier to the bands. A layer's band edges are calculated apart, in the same functional on a k-mesh, and lined up by the potential at its inner atoms. They are the bulk material's, and lack a thin layer's confinement, though a monolayer's are those of the lone sheet. A crystal's have r²SCAN's shift from spin–orbit coupling, which nothing else has, and a glass's lie in the tails of its bands. Against 10 measured levels of dangling bonds at Si and SiC under SiO₂, HSE06 was 0.58 eV off on average (28% of the gap). That failed our check, as it did no better between like cases than predicting no change. On Si its +1/0 levels were on average 0.31 eV too low (28%), and its 0/−1 levels 0.13 eV too high (12%). On SiC those of a C adatom over a second-layer C, which may not be the measured centre, were 2.01 eV too high (62%). Against 46 measured levels of main-group defects in bulk crystals, placed in the middle of such stacks' channels, HSE06 gave a value for 43, and was 0.13 eV off on average (7% of the gap). That missed our marks, but beat predicting no change between like cases. Against 24 measured levels of transition metals placed likewise, HSE06 was 0.18 eV off on average (13% of the gap). That passed our check. Against 7 measured valence offsets of heterojunctions, HSE06 was 0.12 eV off on average (23% of their size). That missed our marks, but beat predicting no change between like cases. HSE06's isotropic hyperfine couplings were a median of 22% from 9 measured ones. That missed our marks, but beat predicting no change between like cases."], "members": [{"member": "9.5 Å into the In₀.₅Ga₀.₅As from interface 2, the (001) interface of In₀.₅Al₀.₅As under In₀.₅Ga₀.₅As (at As54, which was bonded to two Ga and two In)", "note": "In HSE06 these two charges are never the lowest together. In HSE06's charge −3 a neighbouring In has moved into the vacant site and left its own, which makes another defect. So a level between such a charge and another joins two different defects. A cell of twice the area moves HSE06's energy of charge −1 by +0.26 eV and −3 by +0.18 eV, so the values aren't converged to better than that.", "HSE06": 0.78, "HISS": 0.99, "TASK": 0.69, "r²SCAN": 0.51}, {"member": "6.6 Å into the In₀.₅Ga₀.₅As from interface 1, the (001) interface of In₀.₅Ga₀.₅As under In₀.₅Al₀.₅As (at As66, which was bonded to two Ga and two In)", "note": "In HSE06 these two charges are never the lowest together. In HSE06's charge −3 a neighbouring In has moved into the vacant site and left its own, which makes another defect. So a level between such a charge and another joins two different defects. A cell of twice the area moves HSE06's energy of charge −1 by +0.26 eV and −3 by +0.18 eV, so the values aren't converged to better than that.", "HSE06": 0.77, "HISS": 0.99, "TASK": 0.69, "r²SCAN": 0.51}, {"member": "3.7 Å into the In₀.₅Ga₀.₅As from interface 1, the (001) interface of In₀.₅Ga₀.₅As under In₀.₅Al₀.₅As (at As86, which was bonded to two Ga and two In)", "note": "In HSE06 these two charges are never the lowest together. In HSE06's charge −3 a neighbouring In has moved into the vacant site and left its own, which makes another defect. So a level between such a charge and another joins two different defects. A cell of twice the area moves HSE06's energy of charge −1 by +0.25 eV and −3 by +0.18 eV, so the values aren't converged to better than that.", "HSE06": 0.78, "HISS": 0.99, "TASK": 0.69, "r²SCAN": 0.52}, {"member": "0.7 Å into the In₀.₅Ga₀.₅As from interface 1, the (001) interface of In₀.₅Ga₀.₅As under In₀.₅Al₀.₅As (at As98, which was bonded to two In, one Al and one Ga)", "note": "In HSE06 these two charges are never the lowest together. In HSE06's charge −3 a neighbouring In has moved into the vacant site and left its own, which makes another defect. So a level between such a charge and another joins two different defects. A cell of twice the area moves HSE06's energy of charge −3 by +0.19 eV, so the values aren't converged to better than that.", "HSE06": 0.78, "HISS": 0.98, "TASK": 0.68, "r²SCAN": 0.51}, {"member": "2.2 Å into the In₀.₅Al₀.₅As from interface 1, the (001) interface of In₀.₅Ga₀.₅As under In₀.₅Al₀.₅As (at As117, which was bonded to two Al and two In)", "note": "In HSE06 these two charges are never the lowest together. In HSE06's charge −3 a neighbouring In has moved into the vacant site and left its own, which makes another defect. So a level between such a charge and another joins two different defects. In HSE06 these atoms have left their sites in the clean stack, by up to 1.6 Å: in charge −2, In123. The energies and levels of such a charge include that rearrangement. A cell of twice the area moves HSE06's energy of charge −3 by +0.18 eV, so the values aren't converged to better than that.", "HSE06": 0.83, "HISS": 1.07, "TASK": 0.79, "r²SCAN": 0.58}, {"member": "5.1 Å into the In₀.₅Al₀.₅As from interface 1, the (001) interface of In₀.₅Ga₀.₅As under In₀.₅Al₀.₅As (at As129, which was bonded to two Al and two In)", "note": "In HSE06 these two charges are never the lowest together. In HSE06's charge −3 a neighbouring In has moved into the vacant site and left its own, which makes another defect. So a level between such a charge and another joins two different defects. In HSE06 these atoms have left their sites in the clean stack, by up to 1.6 Å: in charge −2, In138. The energies and levels of such a charge include that rearrangement. A cell of twice the area moves HSE06's energy of charge −3 by +0.17 eV, so the values aren't converged to better than that.", "HSE06": 0.84, "HISS": 1.08, "TASK": 0.8, "r²SCAN": 0.58}, {"member": "8.1 Å into the In₀.₅Al₀.₅As from interface 2, the (001) interface of In₀.₅Al₀.₅As under In₀.₅Ga₀.₅As (at As149, which was bonded to two Al and two In)", "note": "In HSE06 these two charges are never the lowest together. Its own record counts from the other face of In₀.₅Ga₀.₅As, whose edge differs by +0.00 eV in HSE06. In HSE06's charge −3 a neighbouring In has moved into the vacant site and left its own, which makes another defect. So a level between such a charge and another joins two different defects. In HSE06 these atoms have left their sites in the clean stack, by up to 1.6 Å: in charge −2, In155. The energies and levels of such a charge include that rearrangement. A cell of twice the area moves HSE06's energy of charge −3 by +0.18 eV, so the values aren't converged to better than that.", "HSE06": 0.84, "HISS": 1.08, "TASK": 0.8, "r²SCAN": 0.58}], "agreement": {"margin": 0.05, "HISS against HSE06": {"on_each_member's_sign": {"agree": 7, "disagree": 0}, "on_each_pair's_order": {"agree": 9, "disagree": 0, "too_close_to_tell": 12}, "mean_difference": 0.223, "mean_absolute_difference_as_percent_of_the_mean_size": 27.8, "mean_absolute_difference_in_changes_between_members_as_percent_of_their_mean_size": null}, "TASK against HSE06": {"on_each_member's_sign": {"agree": 7, "disagree": 0}, "on_each_pair's_order": {"agree": 9, "disagree": 0, "too_close_to_tell": 12}, "mean_difference": -0.0686, "mean_absolute_difference_as_percent_of_the_mean_size": 8.5, "mean_absolute_difference_in_changes_between_members_as_percent_of_their_mean_size": null}, "r²SCAN against HSE06": {"on_each_member's_sign": {"agree": 7, "disagree": 0}, "on_each_pair's_order": {"agree": 9, "disagree": 0, "too_close_to_tell": 12}, "mean_difference": -0.261, "mean_absolute_difference_as_percent_of_the_mean_size": 32.6, "mean_absolute_difference_in_changes_between_members_as_percent_of_their_mean_size": null}}}, {"quantity": "the level +1/−1, in eV over the valence edge of In₀.₅Ga₀.₅As", "methods_and_checks": ["Plane-wave PAW DFT, with waves that fade out about a cutoff of 510 eV and end at 561, the one k-point (¼, ¼, ¼) and 0.01 eV of Gaussian smearing. The meta-GGA r²SCAN and the screened hybrid HSE06 each relaxed all the atoms, at a fixed lattice. Each cell is a periodic stack of 200 to 350 atoms or so, and a charge's images are corrected for in a model of layered dielectrics. Each charge has the lowest form that a search found near that site with the charge kept at the defect. Where a level lies outside the stack's gap, one of its charges is only metastable, and may lie several eV over a form that gives its carrier to the bands. A layer's band edges are calculated apart, in the same functional on a k-mesh, and lined up by the potential at its inner atoms. They are the bulk material's, and lack a thin layer's confinement, though a monolayer's are those of the lone sheet. A crystal's have r²SCAN's shift from spin–orbit coupling, which nothing else has, and a glass's lie in the tails of its bands. Against 10 measured levels of dangling bonds at Si and SiC under SiO₂, HSE06 was 0.58 eV off on average (28% of the gap). That failed our check, as it did no better between like cases than predicting no change. On Si its +1/0 levels were on average 0.31 eV too low (28%), and its 0/−1 levels 0.13 eV too high (12%). On SiC those of a C adatom over a second-layer C, which may not be the measured centre, were 2.01 eV too high (62%). Against 46 measured levels of main-group defects in bulk crystals, placed in the middle of such stacks' channels, HSE06 gave a value for 43, and was 0.13 eV off on average (7% of the gap). That missed our marks, but beat predicting no change between like cases. Against 24 measured levels of transition metals placed likewise, HSE06 was 0.18 eV off on average (13% of the gap). That passed our check. Against 7 measured valence offsets of heterojunctions, HSE06 was 0.12 eV off on average (23% of their size). That missed our marks, but beat predicting no change between like cases. HSE06's isotropic hyperfine couplings were a median of 22% from 9 measured ones. That missed our marks, but beat predicting no change between like cases."], "members": [{"member": "9.5 Å into the In₀.₅Ga₀.₅As from interface 2, the (001) interface of In₀.₅Al₀.₅As under In₀.₅Ga₀.₅As (at As54, which was bonded to two Ga and two In)", "note": "In HSE06's charge −3 a neighbouring In has moved into the vacant site and left its own, which makes another defect. So a level between such a charge and another joins two different defects. A cell of twice the area moves HSE06's energy of charge −1 by +0.26 eV and −3 by +0.18 eV, so the values aren't converged to better than that.", "HSE06": 0.73, "HISS": 0.97, "TASK": 0.69, "r²SCAN": 0.48}, {"member": "6.6 Å into the In₀.₅Ga₀.₅As from interface 1, the (001) interface of In₀.₅Ga₀.₅As under In₀.₅Al₀.₅As (at As66, which was bonded to two Ga and two In)", "note": "In HSE06's charge −3 a neighbouring In has moved into the vacant site and left its own, which makes another defect. So a level between such a charge and another joins two different defects. A cell of twice the area moves HSE06's energy of charge −1 by +0.26 eV and −3 by +0.18 eV, so the values aren't converged to better than that.", "HSE06": 0.73, "HISS": 0.97, "TASK": 0.69, "r²SCAN": 0.48}, {"member": "3.7 Å into the In₀.₅Ga₀.₅As from interface 1, the (001) interface of In₀.₅Ga₀.₅As under In₀.₅Al₀.₅As (at As86, which was bonded to two Ga and two In)", "note": "In HSE06's charge −3 a neighbouring In has moved into the vacant site and left its own, which makes another defect. So a level between such a charge and another joins two different defects. A cell of twice the area moves HSE06's energy of charge −1 by +0.25 eV and −3 by +0.18 eV, so the values aren't converged to better than that.", "HSE06": 0.74, "HISS": 0.98, "TASK": 0.7, "r²SCAN": 0.5}, {"member": "0.7 Å into the In₀.₅Ga₀.₅As from interface 1, the (001) interface of In₀.₅Ga₀.₅As under In₀.₅Al₀.₅As (at As98, which was bonded to two In, one Al and one Ga)", "note": "In HSE06's charge −3 a neighbouring In has moved into the vacant site and left its own, which makes another defect. So a level between such a charge and another joins two different defects. A cell of twice the area moves HSE06's energy of charge −3 by +0.19 eV, so the values aren't converged to better than that.", "HSE06": 0.74, "HISS": 0.98, "TASK": 0.69, "r²SCAN": 0.5}, {"member": "2.2 Å into the In₀.₅Al₀.₅As from interface 1, the (001) interface of In₀.₅Ga₀.₅As under In₀.₅Al₀.₅As (at As117, which was bonded to two Al and two In)", "note": "In HSE06's charge −3 a neighbouring In has moved into the vacant site and left its own, which makes another defect. So a level between such a charge and another joins two different defects. In HSE06 these atoms have left their sites in the clean stack, by up to 1.6 Å: in charge −2, In123. The energies and levels of such a charge include that rearrangement. A cell of twice the area moves HSE06's energy of charge −3 by +0.18 eV, so the values aren't converged to better than that.", "HSE06": 0.74, "HISS": 1.04, "TASK": 0.67, "r²SCAN": 0.53}, {"member": "5.1 Å into the In₀.₅Al₀.₅As from interface 1, the (001) interface of In₀.₅Ga₀.₅As under In₀.₅Al₀.₅As (at As129, which was bonded to two Al and two In)", "note": "In HSE06's charge −3 a neighbouring In has moved into the vacant site and left its own, which makes another defect. So a level between such a charge and another joins two different defects. In HSE06 these atoms have left their sites in the clean stack, by up to 1.6 Å: in charge −2, In138. The energies and levels of such a charge include that rearrangement. A cell of twice the area moves HSE06's energy of charge −3 by +0.17 eV, so the values aren't converged to better than that.", "HSE06": 0.75, "HISS": 1.04, "TASK": 0.67, "r²SCAN": 0.53}, {"member": "8.1 Å into the In₀.₅Al₀.₅As from interface 2, the (001) interface of In₀.₅Al₀.₅As under In₀.₅Ga₀.₅As (at As149, which was bonded to two Al and two In)", "note": "Its own record counts from the other face of In₀.₅Ga₀.₅As, whose edge differs by +0.00 eV in HSE06. In HSE06's charge −3 a neighbouring In has moved into the vacant site and left its own, which makes another defect. So a level between such a charge and another joins two different defects. In HSE06 these atoms have left their sites in the clean stack, by up to 1.6 Å: in charge −2, In155. The energies and levels of such a charge include that rearrangement. A cell of twice the area moves HSE06's energy of charge −3 by +0.18 eV, so the values aren't converged to better than that.", "HSE06": 0.75, "HISS": 1.03, "TASK": 0.68, "r²SCAN": 0.53}], "agreement": {"margin": 0.05, "HISS against HSE06": {"on_each_member's_sign": {"agree": 7, "disagree": 0}, "on_each_pair's_order": {"agree": 0, "disagree": 0, "too_close_to_tell": 21}, "mean_difference": 0.261, "mean_absolute_difference_as_percent_of_the_mean_size": 35.3, "mean_absolute_difference_in_changes_between_members_as_percent_of_their_mean_size": null}, "TASK against HSE06": {"on_each_member's_sign": {"agree": 7, "disagree": 0}, "on_each_pair's_order": {"agree": 0, "disagree": 0, "too_close_to_tell": 21}, "mean_difference": -0.0557, "mean_absolute_difference_as_percent_of_the_mean_size": 7.5, "mean_absolute_difference_in_changes_between_members_as_percent_of_their_mean_size": null}, "r²SCAN against HSE06": {"on_each_member's_sign": {"agree": 7, "disagree": 0}, "on_each_pair's_order": {"agree": 0, "disagree": 0, "too_close_to_tell": 21}, "mean_difference": -0.233, "mean_absolute_difference_as_percent_of_the_mean_size": 31.5, "mean_absolute_difference_in_changes_between_members_as_percent_of_their_mean_size": null}}}, {"quantity": "the level 0/−1, in eV over the valence edge of In₀.₅Ga₀.₅As", "methods_and_checks": ["Plane-wave PAW DFT, with waves that fade out about a cutoff of 510 eV and end at 561, the one k-point (¼, ¼, ¼) and 0.01 eV of Gaussian smearing. The meta-GGA r²SCAN and the screened hybrid HSE06 each relaxed all the atoms, at a fixed lattice. Each cell is a periodic stack of 200 to 350 atoms or so, and a charge's images are corrected for in a model of layered dielectrics. Each charge has the lowest form that a search found near that site with the charge kept at the defect. Where a level lies outside the stack's gap, one of its charges is only metastable, and may lie several eV over a form that gives its carrier to the bands. A layer's band edges are calculated apart, in the same functional on a k-mesh, and lined up by the potential at its inner atoms. They are the bulk material's, and lack a thin layer's confinement, though a monolayer's are those of the lone sheet. A crystal's have r²SCAN's shift from spin–orbit coupling, which nothing else has, and a glass's lie in the tails of its bands. Against 10 measured levels of dangling bonds at Si and SiC under SiO₂, HSE06 was 0.58 eV off on average (28% of the gap). That failed our check, as it did no better between like cases than predicting no change. On Si its +1/0 levels were on average 0.31 eV too low (28%), and its 0/−1 levels 0.13 eV too high (12%). On SiC those of a C adatom over a second-layer C, which may not be the measured centre, were 2.01 eV too high (62%). Against 46 measured levels of main-group defects in bulk crystals, placed in the middle of such stacks' channels, HSE06 gave a value for 43, and was 0.13 eV off on average (7% of the gap). That missed our marks, but beat predicting no change between like cases. Against 24 measured levels of transition metals placed likewise, HSE06 was 0.18 eV off on average (13% of the gap). That passed our check. Against 7 measured valence offsets of heterojunctions, HSE06 was 0.12 eV off on average (23% of their size). That missed our marks, but beat predicting no change between like cases. HSE06's isotropic hyperfine couplings were a median of 22% from 9 measured ones. That missed our marks, but beat predicting no change between like cases."], "members": [{"member": "9.5 Å into the In₀.₅Ga₀.₅As from interface 2, the (001) interface of In₀.₅Al₀.₅As under In₀.₅Ga₀.₅As (at As54, which was bonded to two Ga and two In)", "note": "In HSE06 these two charges are never the lowest together. In HSE06's charge −3 a neighbouring In has moved into the vacant site and left its own, which makes another defect. So a level between such a charge and another joins two different defects. A cell of twice the area moves HSE06's energy of charge −1 by +0.26 eV and −3 by +0.18 eV, so the values aren't converged to better than that.", "HSE06": 0.68, "HISS": 0.95, "TASK": 0.69, "r²SCAN": 0.46}, {"member": "6.6 Å into the In₀.₅Ga₀.₅As from interface 1, the (001) interface of In₀.₅Ga₀.₅As under In₀.₅Al₀.₅As (at As66, which was bonded to two Ga and two In)", "note": "In HSE06 these two charges are never the lowest together. In HSE06's charge −3 a neighbouring In has moved into the vacant site and left its own, which makes another defect. So a level between such a charge and another joins two different defects. A cell of twice the area moves HSE06's energy of charge −1 by +0.26 eV and −3 by +0.18 eV, so the values aren't converged to better than that.", "HSE06": 0.68, "HISS": 0.95, "TASK": 0.69, "r²SCAN": 0.46}, {"member": "3.7 Å into the In₀.₅Ga₀.₅As from interface 1, the (001) interface of In₀.₅Ga₀.₅As under In₀.₅Al₀.₅As (at As86, which was bonded to two Ga and two In)", "note": "In HSE06 these two charges are never the lowest together. In HSE06's charge −3 a neighbouring In has moved into the vacant site and left its own, which makes another defect. So a level between such a charge and another joins two different defects. A cell of twice the area moves HSE06's energy of charge −1 by +0.25 eV and −3 by +0.18 eV, so the values aren't converged to better than that.", "HSE06": 0.7, "HISS": 0.97, "TASK": 0.71, "r²SCAN": 0.48}, {"member": "0.7 Å into the In₀.₅Ga₀.₅As from interface 1, the (001) interface of In₀.₅Ga₀.₅As under In₀.₅Al₀.₅As (at As98, which was bonded to two In, one Al and one Ga)", "note": "In HSE06 these two charges are never the lowest together. In HSE06's charge −3 a neighbouring In has moved into the vacant site and left its own, which makes another defect. So a level between such a charge and another joins two different defects. A cell of twice the area moves HSE06's energy of charge −3 by +0.19 eV, so the values aren't converged to better than that.", "HSE06": 0.71, "HISS": 0.98, "TASK": 0.71, "r²SCAN": 0.48}, {"member": "2.2 Å into the In₀.₅Al₀.₅As from interface 1, the (001) interface of In₀.₅Ga₀.₅As under In₀.₅Al₀.₅As (at As117, which was bonded to two Al and two In)", "note": "In HSE06 these two charges are never the lowest together. In HSE06's charge −3 a neighbouring In has moved into the vacant site and left its own, which makes another defect. So a level between such a charge and another joins two different defects. In HSE06 these atoms have left their sites in the clean stack, by up to 1.6 Å: in charge −2, In123. The energies and levels of such a charge include that rearrangement. A cell of twice the area moves HSE06's energy of charge −3 by +0.18 eV, so the values aren't converged to better than that.", "HSE06": 0.66, "HISS": 1.0, "TASK": 0.55, "r²SCAN": 0.48}, {"member": "5.1 Å into the In₀.₅Al₀.₅As from interface 1, the (001) interface of In₀.₅Ga₀.₅As under In₀.₅Al₀.₅As (at As129, which was bonded to two Al and two In)", "note": "In HSE06 these two charges are never the lowest together. In HSE06's charge −3 a neighbouring In has moved into the vacant site and left its own, which makes another defect. So a level between such a charge and another joins two different defects. In HSE06 these atoms have left their sites in the clean stack, by up to 1.6 Å: in charge −2, In138. The energies and levels of such a charge include that rearrangement. A cell of twice the area moves HSE06's energy of charge −3 by +0.17 eV, so the values aren't converged to better than that.", "HSE06": 0.66, "HISS": 0.99, "TASK": 0.55, "r²SCAN": 0.48}, {"member": "8.1 Å into the In₀.₅Al₀.₅As from interface 2, the (001) interface of In₀.₅Al₀.₅As under In₀.₅Ga₀.₅As (at As149, which was bonded to two Al and two In)", "note": "In HSE06 these two charges are never the lowest together. Its own record counts from the other face of In₀.₅Ga₀.₅As, whose edge differs by +0.00 eV in HSE06. In HSE06's charge −3 a neighbouring In has moved into the vacant site and left its own, which makes another defect. So a level between such a charge and another joins two different defects. In HSE06 these atoms have left their sites in the clean stack, by up to 1.6 Å: in charge −2, In155. The energies and levels of such a charge include that rearrangement. A cell of twice the area moves HSE06's energy of charge −3 by +0.18 eV, so the values aren't converged to better than that.", "HSE06": 0.66, "HISS": 0.99, "TASK": 0.55, "r²SCAN": 0.47}], "agreement": {"margin": 0.05, "HISS against HSE06": {"on_each_member's_sign": {"agree": 7, "disagree": 0}, "on_each_pair's_order": {"agree": 0, "disagree": 0, "too_close_to_tell": 21}, "mean_difference": 0.297, "mean_absolute_difference_as_percent_of_the_mean_size": 43.8, "mean_absolute_difference_in_changes_between_members_as_percent_of_their_mean_size": null}, "TASK against HSE06": {"on_each_member's_sign": {"agree": 7, "disagree": 0}, "on_each_pair's_order": {"agree": 0, "disagree": 0, "too_close_to_tell": 21}, "mean_difference": -0.0429, "mean_absolute_difference_as_percent_of_the_mean_size": 7.6, "mean_absolute_difference_in_changes_between_members_as_percent_of_their_mean_size": null}, "r²SCAN against HSE06": {"on_each_member's_sign": {"agree": 7, "disagree": 0}, "on_each_pair's_order": {"agree": 0, "disagree": 0, "too_close_to_tell": 21}, "mean_difference": -0.206, "mean_absolute_difference_as_percent_of_the_mean_size": 30.3, "mean_absolute_difference_in_changes_between_members_as_percent_of_their_mean_size": null}}}, {"quantity": "the level −1/−2, in eV over the valence edge of In₀.₅Ga₀.₅As", "methods_and_checks": ["Plane-wave PAW DFT, with waves that fade out about a cutoff of 510 eV and end at 561, the one k-point (¼, ¼, ¼) and 0.01 eV of Gaussian smearing. The meta-GGA r²SCAN and the screened hybrid HSE06 each relaxed all the atoms, at a fixed lattice. Each cell is a periodic stack of 200 to 350 atoms or so, and a charge's images are corrected for in a model of layered dielectrics. Each charge has the lowest form that a search found near that site with the charge kept at the defect. Where a level lies outside the stack's gap, one of its charges is only metastable, and may lie several eV over a form that gives its carrier to the bands. A layer's band edges are calculated apart, in the same functional on a k-mesh, and lined up by the potential at its inner atoms. They are the bulk material's, and lack a thin layer's confinement, though a monolayer's are those of the lone sheet. A crystal's have r²SCAN's shift from spin–orbit coupling, which nothing else has, and a glass's lie in the tails of its bands. Against 10 measured levels of dangling bonds at Si and SiC under SiO₂, HSE06 was 0.58 eV off on average (28% of the gap). That failed our check, as it did no better between like cases than predicting no change. On Si its +1/0 levels were on average 0.31 eV too low (28%), and its 0/−1 levels 0.13 eV too high (12%). On SiC those of a C adatom over a second-layer C, which may not be the measured centre, were 2.01 eV too high (62%). Against 46 measured levels of main-group defects in bulk crystals, placed in the middle of such stacks' channels, HSE06 gave a value for 43, and was 0.13 eV off on average (7% of the gap). That missed our marks, but beat predicting no change between like cases. Against 24 measured levels of transition metals placed likewise, HSE06 was 0.18 eV off on average (13% of the gap). That passed our check. Against 7 measured valence offsets of heterojunctions, HSE06 was 0.12 eV off on average (23% of their size). That missed our marks, but beat predicting no change between like cases. HSE06's isotropic hyperfine couplings were a median of 22% from 9 measured ones. That missed our marks, but beat predicting no change between like cases."], "members": [{"member": "9.5 Å into the In₀.₅Ga₀.₅As from interface 2, the (001) interface of In₀.₅Al₀.₅As under In₀.₅Ga₀.₅As (at As54, which was bonded to two Ga and two In)", "note": "In HSE06 these two charges are never the lowest together. In HSE06's charge −3 a neighbouring In has moved into the vacant site and left its own, which makes another defect. So a level between such a charge and another joins two different defects. A cell of twice the area moves HSE06's energy of charge −1 by +0.26 eV and −3 by +0.18 eV, so the values aren't converged to better than that.", "HSE06": 1.16, "HISS": 1.41, "TASK": 1.11, "r²SCAN": 0.87}, {"member": "6.6 Å into the In₀.₅Ga₀.₅As from interface 1, the (001) interface of In₀.₅Ga₀.₅As under In₀.₅Al₀.₅As (at As66, which was bonded to two Ga and two In)", "note": "In HSE06 these two charges are never the lowest together. In HSE06's charge −3 a neighbouring In has moved into the vacant site and left its own, which makes another defect. So a level between such a charge and another joins two different defects. A cell of twice the area moves HSE06's energy of charge −1 by +0.26 eV and −3 by +0.18 eV, so the values aren't converged to better than that.", "HSE06": 1.17, "HISS": 1.42, "TASK": 1.12, "r²SCAN": 0.87}, {"member": "3.7 Å into the In₀.₅Ga₀.₅As from interface 1, the (001) interface of In₀.₅Ga₀.₅As under In₀.₅Al₀.₅As (at As86, which was bonded to two Ga and two In)", "note": "In HSE06 these two charges are never the lowest together. In HSE06's charge −3 a neighbouring In has moved into the vacant site and left its own, which makes another defect. So a level between such a charge and another joins two different defects. A cell of twice the area moves HSE06's energy of charge −1 by +0.25 eV and −3 by +0.18 eV, so the values aren't converged to better than that.", "HSE06": 1.18, "HISS": 1.43, "TASK": 1.14, "r²SCAN": 0.88}, {"member": "0.7 Å into the In₀.₅Ga₀.₅As from interface 1, the (001) interface of In₀.₅Ga₀.₅As under In₀.₅Al₀.₅As (at As98, which was bonded to two In, one Al and one Ga)", "note": "In HSE06 these two charges are never the lowest together. In HSE06's charge −3 a neighbouring In has moved into the vacant site and left its own, which makes another defect. So a level between such a charge and another joins two different defects. A cell of twice the area moves HSE06's energy of charge −3 by +0.19 eV, so the values aren't converged to better than that.", "HSE06": 1.18, "HISS": 1.43, "TASK": 1.17, "r²SCAN": 0.91}, {"member": "2.2 Å into the In₀.₅Al₀.₅As from interface 1, the (001) interface of In₀.₅Ga₀.₅As under In₀.₅Al₀.₅As (at As117, which was bonded to two Al and two In)", "note": "In HSE06 these two charges are never the lowest together. In HSE06's charge −3 a neighbouring In has moved into the vacant site and left its own, which makes another defect. So a level between such a charge and another joins two different defects. In HSE06 these atoms have left their sites in the clean stack, by up to 1.6 Å: in charge −2, In123. The energies and levels of such a charge include that rearrangement. A cell of twice the area moves HSE06's energy of charge −3 by +0.18 eV, so the values aren't converged to better than that.", "HSE06": 1.29, "HISS": 1.46, "TASK": 1.37, "r²SCAN": 1.01}, {"member": "5.1 Å into the In₀.₅Al₀.₅As from interface 1, the (001) interface of In₀.₅Ga₀.₅As under In₀.₅Al₀.₅As (at As129, which was bonded to two Al and two In)", "note": "In HSE06 these two charges are never the lowest together. In HSE06's charge −3 a neighbouring In has moved into the vacant site and left its own, which makes another defect. So a level between such a charge and another joins two different defects. In HSE06 these atoms have left their sites in the clean stack, by up to 1.6 Å: in charge −2, In138. The energies and levels of such a charge include that rearrangement. A cell of twice the area moves HSE06's energy of charge −3 by +0.17 eV, so the values aren't converged to better than that.", "HSE06": 1.31, "HISS": 1.48, "TASK": 1.39, "r²SCAN": 1.03}, {"member": "8.1 Å into the In₀.₅Al₀.₅As from interface 2, the (001) interface of In₀.₅Al₀.₅As under In₀.₅Ga₀.₅As (at As149, which was bonded to two Al and two In)", "note": "In HSE06 these two charges are never the lowest together. Its own record counts from the other face of In₀.₅Ga₀.₅As, whose edge differs by +0.00 eV in HSE06. In HSE06's charge −3 a neighbouring In has moved into the vacant site and left its own, which makes another defect. So a level between such a charge and another joins two different defects. In HSE06 these atoms have left their sites in the clean stack, by up to 1.6 Å: in charge −2, In155. The energies and levels of such a charge include that rearrangement. A cell of twice the area moves HSE06's energy of charge −3 by +0.18 eV, so the values aren't converged to better than that.", "HSE06": 1.3, "HISS": 1.48, "TASK": 1.4, "r²SCAN": 1.03}], "agreement": {"margin": 0.05, "HISS against HSE06": {"on_each_member's_sign": {"agree": 7, "disagree": 0}, "on_each_pair's_order": {"agree": 4, "disagree": 0, "too_close_to_tell": 17}, "mean_difference": 0.217, "mean_absolute_difference_as_percent_of_the_mean_size": 17.7, "mean_absolute_difference_in_changes_between_members_as_percent_of_their_mean_size": 57.3}, "TASK against HSE06": {"on_each_member's_sign": {"agree": 7, "disagree": 0}, "on_each_pair's_order": {"agree": 12, "disagree": 0, "too_close_to_tell": 9}, "mean_difference": 0.0157, "mean_absolute_difference_as_percent_of_the_mean_size": 4.8, "mean_absolute_difference_in_changes_between_members_as_percent_of_their_mean_size": 101.2}, "r²SCAN against HSE06": {"on_each_member's_sign": {"agree": 7, "disagree": 0}, "on_each_pair's_order": {"agree": 12, "disagree": 0, "too_close_to_tell": 9}, "mean_difference": -0.284, "mean_absolute_difference_as_percent_of_the_mean_size": 23.2, "mean_absolute_difference_in_changes_between_members_as_percent_of_their_mean_size": 19.5}}}, {"quantity": "the level −1/−3, in eV over the valence edge of In₀.₅Ga₀.₅As", "methods_and_checks": ["Plane-wave PAW DFT, with waves that fade out about a cutoff of 510 eV and end at 561, the one k-point (¼, ¼, ¼) and 0.01 eV of Gaussian smearing. The meta-GGA r²SCAN and the screened hybrid HSE06 each relaxed all the atoms, at a fixed lattice. Each cell is a periodic stack of 200 to 350 atoms or so, and a charge's images are corrected for in a model of layered dielectrics. Each charge has the lowest form that a search found near that site with the charge kept at the defect. Where a level lies outside the stack's gap, one of its charges is only metastable, and may lie several eV over a form that gives its carrier to the bands. A layer's band edges are calculated apart, in the same functional on a k-mesh, and lined up by the potential at its inner atoms. They are the bulk material's, and lack a thin layer's confinement, though a monolayer's are those of the lone sheet. A crystal's have r²SCAN's shift from spin–orbit coupling, which nothing else has, and a glass's lie in the tails of its bands. Against 10 measured levels of dangling bonds at Si and SiC under SiO₂, HSE06 was 0.58 eV off on average (28% of the gap). That failed our check, as it did no better between like cases than predicting no change. On Si its +1/0 levels were on average 0.31 eV too low (28%), and its 0/−1 levels 0.13 eV too high (12%). On SiC those of a C adatom over a second-layer C, which may not be the measured centre, were 2.01 eV too high (62%). Against 46 measured levels of main-group defects in bulk crystals, placed in the middle of such stacks' channels, HSE06 gave a value for 43, and was 0.13 eV off on average (7% of the gap). That missed our marks, but beat predicting no change between like cases. Against 24 measured levels of transition metals placed likewise, HSE06 was 0.18 eV off on average (13% of the gap). That passed our check. Against 7 measured valence offsets of heterojunctions, HSE06 was 0.12 eV off on average (23% of their size). That missed our marks, but beat predicting no change between like cases. HSE06's isotropic hyperfine couplings were a median of 22% from 9 measured ones. That missed our marks, but beat predicting no change between like cases."], "members": [{"member": "9.5 Å into the In₀.₅Ga₀.₅As from interface 2, the (001) interface of In₀.₅Al₀.₅As under In₀.₅Ga₀.₅As (at As54, which was bonded to two Ga and two In)", "note": "In HSE06's charge −3 a neighbouring In has moved into the vacant site and left its own, which makes another defect. So a level between such a charge and another joins two different defects. A cell of twice the area moves HSE06's energy of charge −1 by +0.26 eV and −3 by +0.18 eV, so the values aren't converged to better than that.", "HSE06": 1.07, "HISS": 1.28, "TASK": 1.03, "r²SCAN": 0.81}, {"member": "6.6 Å into the In₀.₅Ga₀.₅As from interface 1, the (001) interface of In₀.₅Ga₀.₅As under In₀.₅Al₀.₅As (at As66, which was bonded to two Ga and two In)", "note": "In HSE06's charge −3 a neighbouring In has moved into the vacant site and left its own, which makes another defect. So a level between such a charge and another joins two different defects. A cell of twice the area moves HSE06's energy of charge −1 by +0.26 eV and −3 by +0.18 eV, so the values aren't converged to better than that.", "HSE06": 1.08, "HISS": 1.28, "TASK": 1.04, "r²SCAN": 0.82}, {"member": "3.7 Å into the In₀.₅Ga₀.₅As from interface 1, the (001) interface of In₀.₅Ga₀.₅As under In₀.₅Al₀.₅As (at As86, which was bonded to two Ga and two In)", "note": "In HSE06's charge −3 a neighbouring In has moved into the vacant site and left its own, which makes another defect. So a level between such a charge and another joins two different defects. A cell of twice the area moves HSE06's energy of charge −1 by +0.25 eV and −3 by +0.18 eV, so the values aren't converged to better than that.", "HSE06": 1.08, "HISS": 1.29, "TASK": 1.06, "r²SCAN": 0.82}, {"member": "0.7 Å into the In₀.₅Ga₀.₅As from interface 1, the (001) interface of In₀.₅Ga₀.₅As under In₀.₅Al₀.₅As (at As98, which was bonded to two In, one Al and one Ga)", "note": "In HSE06's charge −3 a neighbouring In has moved into the vacant site and left its own, which makes another defect. So a level between such a charge and another joins two different defects. A cell of twice the area moves HSE06's energy of charge −3 by +0.19 eV, so the values aren't converged to better than that.", "HSE06": 1.13, "HISS": 1.35, "TASK": 1.11, "r²SCAN": 0.89}, {"member": "2.2 Å into the In₀.₅Al₀.₅As from interface 1, the (001) interface of In₀.₅Ga₀.₅As under In₀.₅Al₀.₅As (at As117, which was bonded to two Al and two In)", "note": "In HSE06's charge −3 a neighbouring In has moved into the vacant site and left its own, which makes another defect. So a level between such a charge and another joins two different defects. In HSE06 these atoms have left their sites in the clean stack, by up to 1.6 Å: in charge −2, In123. The energies and levels of such a charge include that rearrangement. A cell of twice the area moves HSE06's energy of charge −3 by +0.18 eV, so the values aren't converged to better than that.", "HSE06": 1.19, "HISS": 1.37, "TASK": 1.22, "r²SCAN": 0.94}, {"member": "5.1 Å into the In₀.₅Al₀.₅As from interface 1, the (001) interface of In₀.₅Ga₀.₅As under In₀.₅Al₀.₅As (at As129, which was bonded to two Al and two In)", "note": "In HSE06's charge −3 a neighbouring In has moved into the vacant site and left its own, which makes another defect. So a level between such a charge and another joins two different defects. In HSE06 these atoms have left their sites in the clean stack, by up to 1.6 Å: in charge −2, In138. The energies and levels of such a charge include that rearrangement. A cell of twice the area moves HSE06's energy of charge −3 by +0.17 eV, so the values aren't converged to better than that.", "HSE06": 1.21, "HISS": 1.38, "TASK": 1.24, "r²SCAN": 0.96}, {"member": "8.1 Å into the In₀.₅Al₀.₅As from interface 2, the (001) interface of In₀.₅Al₀.₅As under In₀.₅Ga₀.₅As (at As149, which was bonded to two Al and two In)", "note": "Its own record counts from the other face of In₀.₅Ga₀.₅As, whose edge differs by +0.00 eV in HSE06. In HSE06's charge −3 a neighbouring In has moved into the vacant site and left its own, which makes another defect. So a level between such a charge and another joins two different defects. In HSE06 these atoms have left their sites in the clean stack, by up to 1.6 Å: in charge −2, In155. The energies and levels of such a charge include that rearrangement. A cell of twice the area moves HSE06's energy of charge −3 by +0.18 eV, so the values aren't converged to better than that.", "HSE06": 1.2, "HISS": 1.38, "TASK": 1.25, "r²SCAN": 0.95}], "agreement": {"margin": 0.05, "HISS against HSE06": {"on_each_member's_sign": {"agree": 7, "disagree": 0}, "on_each_pair's_order": {"agree": 10, "disagree": 0, "too_close_to_tell": 11}, "mean_difference": 0.196, "mean_absolute_difference_as_percent_of_the_mean_size": 17.2, "mean_absolute_difference_in_changes_between_members_as_percent_of_their_mean_size": 31.2}, "TASK against HSE06": {"on_each_member's_sign": {"agree": 7, "disagree": 0}, "on_each_pair's_order": {"agree": 13, "disagree": 0, "too_close_to_tell": 8}, "mean_difference": -0.00143, "mean_absolute_difference_as_percent_of_the_mean_size": 2.9, "mean_absolute_difference_in_changes_between_members_as_percent_of_their_mean_size": 59.7}, "r²SCAN against HSE06": {"on_each_member's_sign": {"agree": 7, "disagree": 0}, "on_each_pair's_order": {"agree": 12, "disagree": 0, "too_close_to_tell": 9}, "mean_difference": -0.253, "mean_absolute_difference_as_percent_of_the_mean_size": 22.2, "mean_absolute_difference_in_changes_between_members_as_percent_of_their_mean_size": 11.7}}}, {"quantity": "the level −2/−3, in eV over the valence edge of In₀.₅Ga₀.₅As", "methods_and_checks": ["Plane-wave PAW DFT, with waves that fade out about a cutoff of 510 eV and end at 561, the one k-point (¼, ¼, ¼) and 0.01 eV of Gaussian smearing. The meta-GGA r²SCAN and the screened hybrid HSE06 each relaxed all the atoms, at a fixed lattice. Each cell is a periodic stack of 200 to 350 atoms or so, and a charge's images are corrected for in a model of layered dielectrics. Each charge has the lowest form that a search found near that site with the charge kept at the defect. Where a level lies outside the stack's gap, one of its charges is only metastable, and may lie several eV over a form that gives its carrier to the bands. A layer's band edges are calculated apart, in the same functional on a k-mesh, and lined up by the potential at its inner atoms. They are the bulk material's, and lack a thin layer's confinement, though a monolayer's are those of the lone sheet. A crystal's have r²SCAN's shift from spin–orbit coupling, which nothing else has, and a glass's lie in the tails of its bands. Against 10 measured levels of dangling bonds at Si and SiC under SiO₂, HSE06 was 0.58 eV off on average (28% of the gap). That failed our check, as it did no better between like cases than predicting no change. On Si its +1/0 levels were on average 0.31 eV too low (28%), and its 0/−1 levels 0.13 eV too high (12%). On SiC those of a C adatom over a second-layer C, which may not be the measured centre, were 2.01 eV too high (62%). Against 46 measured levels of main-group defects in bulk crystals, placed in the middle of such stacks' channels, HSE06 gave a value for 43, and was 0.13 eV off on average (7% of the gap). That missed our marks, but beat predicting no change between like cases. Against 24 measured levels of transition metals placed likewise, HSE06 was 0.18 eV off on average (13% of the gap). That passed our check. Against 7 measured valence offsets of heterojunctions, HSE06 was 0.12 eV off on average (23% of their size). That missed our marks, but beat predicting no change between like cases. HSE06's isotropic hyperfine couplings were a median of 22% from 9 measured ones. That missed our marks, but beat predicting no change between like cases."], "members": [{"member": "9.5 Å into the In₀.₅Ga₀.₅As from interface 2, the (001) interface of In₀.₅Al₀.₅As under In₀.₅Ga₀.₅As (at As54, which was bonded to two Ga and two In)", "note": "In HSE06 these two charges are never the lowest together. In HSE06's charge −3 a neighbouring In has moved into the vacant site and left its own, which makes another defect. So a level between such a charge and another joins two different defects. A cell of twice the area moves HSE06's energy of charge −1 by +0.26 eV and −3 by +0.18 eV, so the values aren't converged to better than that.", "HSE06": 0.98, "HISS": 1.14, "TASK": 0.96, "r²SCAN": 0.75}, {"member": "6.6 Å into the In₀.₅Ga₀.₅As from interface 1, the (001) interface of In₀.₅Ga₀.₅As under In₀.₅Al₀.₅As (at As66, which was bonded to two Ga and two In)", "note": "In HSE06 these two charges are never the lowest together. In HSE06's charge −3 a neighbouring In has moved into the vacant site and left its own, which makes another defect. So a level between such a charge and another joins two different defects. A cell of twice the area moves HSE06's energy of charge −1 by +0.26 eV and −3 by +0.18 eV, so the values aren't converged to better than that.", "HSE06": 0.99, "HISS": 1.15, "TASK": 0.96, "r²SCAN": 0.76}, {"member": "3.7 Å into the In₀.₅Ga₀.₅As from interface 1, the (001) interface of In₀.₅Ga₀.₅As under In₀.₅Al₀.₅As (at As86, which was bonded to two Ga and two In)", "note": "In HSE06 these two charges are never the lowest together. In HSE06's charge −3 a neighbouring In has moved into the vacant site and left its own, which makes another defect. So a level between such a charge and another joins two different defects. A cell of twice the area moves HSE06's energy of charge −1 by +0.25 eV and −3 by +0.18 eV, so the values aren't converged to better than that.", "HSE06": 0.99, "HISS": 1.16, "TASK": 0.98, "r²SCAN": 0.77}, {"member": "0.7 Å into the In₀.₅Ga₀.₅As from interface 1, the (001) interface of In₀.₅Ga₀.₅As under In₀.₅Al₀.₅As (at As98, which was bonded to two In, one Al and one Ga)", "note": "In HSE06 these two charges are never the lowest together. In HSE06's charge −3 a neighbouring In has moved into the vacant site and left its own, which makes another defect. So a level between such a charge and another joins two different defects. A cell of twice the area moves HSE06's energy of charge −3 by +0.19 eV, so the values aren't converged to better than that.", "HSE06": 1.07, "HISS": 1.26, "TASK": 1.06, "r²SCAN": 0.86}, {"member": "2.2 Å into the In₀.₅Al₀.₅As from interface 1, the (001) interface of In₀.₅Ga₀.₅As under In₀.₅Al₀.₅As (at As117, which was bonded to two Al and two In)", "note": "In HSE06 these two charges are never the lowest together. In HSE06's charge −3 a neighbouring In has moved into the vacant site and left its own, which makes another defect. So a level between such a charge and another joins two different defects. In HSE06 these atoms have left their sites in the clean stack, by up to 1.6 Å: in charge −2, In123. The energies and levels of such a charge include that rearrangement. A cell of twice the area moves HSE06's energy of charge −3 by +0.18 eV, so the values aren't converged to better than that.", "HSE06": 1.09, "HISS": 1.27, "TASK": 1.07, "r²SCAN": 0.87}, {"member": "5.1 Å into the In₀.₅Al₀.₅As from interface 1, the (001) interface of In₀.₅Ga₀.₅As under In₀.₅Al₀.₅As (at As129, which was bonded to two Al and two In)", "note": "In HSE06 these two charges are never the lowest together. In HSE06's charge −3 a neighbouring In has moved into the vacant site and left its own, which makes another defect. So a level between such a charge and another joins two different defects. In HSE06 these atoms have left their sites in the clean stack, by up to 1.6 Å: in charge −2, In138. The energies and levels of such a charge include that rearrangement. A cell of twice the area moves HSE06's energy of charge −3 by +0.17 eV, so the values aren't converged to better than that.", "HSE06": 1.11, "HISS": 1.28, "TASK": 1.09, "r²SCAN": 0.89}, {"member": "8.1 Å into the In₀.₅Al₀.₅As from interface 2, the (001) interface of In₀.₅Al₀.₅As under In₀.₅Ga₀.₅As (at As149, which was bonded to two Al and two In)", "note": "In HSE06 these two charges are never the lowest together. Its own record counts from the other face of In₀.₅Ga₀.₅As, whose edge differs by +0.00 eV in HSE06. In HSE06's charge −3 a neighbouring In has moved into the vacant site and left its own, which makes another defect. So a level between such a charge and another joins two different defects. In HSE06 these atoms have left their sites in the clean stack, by up to 1.6 Å: in charge −2, In155. The energies and levels of such a charge include that rearrangement. A cell of twice the area moves HSE06's energy of charge −3 by +0.18 eV, so the values aren't converged to better than that.", "HSE06": 1.1, "HISS": 1.28, "TASK": 1.09, "r²SCAN": 0.88}], "agreement": {"margin": 0.05, "HISS against HSE06": {"on_each_member's_sign": {"agree": 7, "disagree": 0}, "on_each_pair's_order": {"agree": 12, "disagree": 0, "too_close_to_tell": 9}, "mean_difference": 0.173, "mean_absolute_difference_as_percent_of_the_mean_size": 16.5, "mean_absolute_difference_in_changes_between_members_as_percent_of_their_mean_size": 19.7}, "TASK against HSE06": {"on_each_member's_sign": {"agree": 7, "disagree": 0}, "on_each_pair's_order": {"agree": 12, "disagree": 0, "too_close_to_tell": 9}, "mean_difference": -0.0171, "mean_absolute_difference_as_percent_of_the_mean_size": 1.6, "mean_absolute_difference_in_changes_between_members_as_percent_of_their_mean_size": 12.7}, "r²SCAN against HSE06": {"on_each_member's_sign": {"agree": 7, "disagree": 0}, "on_each_pair's_order": {"agree": 12, "disagree": 0, "too_close_to_tell": 9}, "mean_difference": -0.221, "mean_absolute_difference_as_percent_of_the_mean_size": 21.1, "mean_absolute_difference_in_changes_between_members_as_percent_of_their_mean_size": 11.3}}}, {"quantity": "the formation energy of charge +3, in eV, with atoms exchanged with their elements and the Fermi level at the valence edge of In₀.₅Ga₀.₅As", "methods_and_checks": ["Plane-wave PAW DFT, with waves that fade out about a cutoff of 510 eV and end at 561, the one k-point (¼, ¼, ¼) and 0.01 eV of Gaussian smearing. The meta-GGA r²SCAN and the screened hybrid HSE06 each relaxed all the atoms, at a fixed lattice. Each cell is a periodic stack of 200 to 350 atoms or so, and a charge's images are corrected for in a model of layered dielectrics. Each charge has the lowest form that a search found near that site with the charge kept at the defect. Where a level lies outside the stack's gap, one of its charges is only metastable, and may lie several eV over a form that gives its carrier to the bands. A layer's band edges are calculated apart, in the same functional on a k-mesh, and lined up by the potential at its inner atoms. They are the bulk material's, and lack a thin layer's confinement, though a monolayer's are those of the lone sheet. A crystal's have r²SCAN's shift from spin–orbit coupling, which nothing else has, and a glass's lie in the tails of its bands. Against 10 measured levels of dangling bonds at Si and SiC under SiO₂, HSE06 was 0.58 eV off on average (28% of the gap). That failed our check, as it did no better between like cases than predicting no change. On Si its +1/0 levels were on average 0.31 eV too low (28%), and its 0/−1 levels 0.13 eV too high (12%). On SiC those of a C adatom over a second-layer C, which may not be the measured centre, were 2.01 eV too high (62%). Against 46 measured levels of main-group defects in bulk crystals, placed in the middle of such stacks' channels, HSE06 gave a value for 43, and was 0.13 eV off on average (7% of the gap). That missed our marks, but beat predicting no change between like cases. Against 24 measured levels of transition metals placed likewise, HSE06 was 0.18 eV off on average (13% of the gap). That passed our check. Against 7 measured valence offsets of heterojunctions, HSE06 was 0.12 eV off on average (23% of their size). That missed our marks, but beat predicting no change between like cases. HSE06's isotropic hyperfine couplings were a median of 22% from 9 measured ones. That missed our marks, but beat predicting no change between like cases."], "members": [{"member": "9.5 Å into the In₀.₅Ga₀.₅As from interface 2, the (001) interface of In₀.₅Al₀.₅As under In₀.₅Ga₀.₅As (at As54, which was bonded to two Ga and two In)", "note": "In HSE06's charge −3 a neighbouring In has moved into the vacant site and left its own, which makes another defect. So a level between such a charge and another joins two different defects. A cell of twice the area moves HSE06's energy of charge −1 by +0.26 eV and −3 by +0.18 eV, so the values aren't converged to better than that.", "HSE06": 2.64, "HISS": 2.53, "r²SCAN": 3.29}, {"member": "6.6 Å into the In₀.₅Ga₀.₅As from interface 1, the (001) interface of In₀.₅Ga₀.₅As under In₀.₅Al₀.₅As (at As66, which was bonded to two Ga and two In)", "note": "In HSE06's charge −3 a neighbouring In has moved into the vacant site and left its own, which makes another defect. So a level between such a charge and another joins two different defects. A cell of twice the area moves HSE06's energy of charge −1 by +0.26 eV and −3 by +0.18 eV, so the values aren't converged to better than that.", "HSE06": 2.65, "HISS": 2.54, "r²SCAN": 3.3}, {"member": "3.7 Å into the In₀.₅Ga₀.₅As from interface 1, the (001) interface of In₀.₅Ga₀.₅As under In₀.₅Al₀.₅As (at As86, which was bonded to two Ga and two In)", "note": "In HSE06's charge −3 a neighbouring In has moved into the vacant site and left its own, which makes another defect. So a level between such a charge and another joins two different defects. A cell of twice the area moves HSE06's energy of charge −1 by +0.25 eV and −3 by +0.18 eV, so the values aren't converged to better than that.", "HSE06": 2.68, "HISS": 2.57, "r²SCAN": 3.33}, {"member": "0.7 Å into the In₀.₅Ga₀.₅As from interface 1, the (001) interface of In₀.₅Ga₀.₅As under In₀.₅Al₀.₅As (at As98, which was bonded to two In, one Al and one Ga)", "note": "In HSE06's charge −3 a neighbouring In has moved into the vacant site and left its own, which makes another defect. So a level between such a charge and another joins two different defects. A cell of twice the area moves HSE06's energy of charge −3 by +0.19 eV, so the values aren't converged to better than that.", "HSE06": 2.95, "HISS": 2.83, "r²SCAN": 3.6}, {"member": "2.2 Å into the In₀.₅Al₀.₅As from interface 1, the (001) interface of In₀.₅Ga₀.₅As under In₀.₅Al₀.₅As (at As117, which was bonded to two Al and two In)", "note": "In HSE06's charge −3 a neighbouring In has moved into the vacant site and left its own, which makes another defect. So a level between such a charge and another joins two different defects. In HSE06 these atoms have left their sites in the clean stack, by up to 1.6 Å: in charge −2, In123. The energies and levels of such a charge include that rearrangement. A cell of twice the area moves HSE06's energy of charge −3 by +0.18 eV, so the values aren't converged to better than that.", "HSE06": 3.21, "HISS": 3.09, "r²SCAN": 3.86}], "agreement": {"margin": 0.05, "all methods": {"on_each_member's_sign": {"agree": 5, "disagree": 0}, "on_each_pair's_order": {"agree": 7, "disagree": 0, "too_close_to_tell": 3}}, "HISS against HSE06": {"on_each_member's_sign": {"agree": 5, "disagree": 0}, "on_each_pair's_order": {"agree": 7, "disagree": 0, "too_close_to_tell": 3}, "mean_difference": -0.114, "mean_absolute_difference_as_percent_of_the_mean_size": 4.0, "mean_absolute_difference_in_changes_between_members_as_percent_of_their_mean_size": 2.1}, "r²SCAN against HSE06": {"on_each_member's_sign": {"agree": 5, "disagree": 0}, "on_each_pair's_order": {"agree": 7, "disagree": 0, "too_close_to_tell": 3}, "mean_difference": 0.65, "mean_absolute_difference_as_percent_of_the_mean_size": 23.0, "mean_absolute_difference_in_changes_between_members_as_percent_of_their_mean_size": 0.0}}}, {"quantity": "the formation energy of charge +2, in eV, with atoms exchanged with their elements and the Fermi level at the valence edge of In₀.₅Ga₀.₅As", "methods_and_checks": ["Plane-wave PAW DFT, with waves that fade out about a cutoff of 510 eV and end at 561, the one k-point (¼, ¼, ¼) and 0.01 eV of Gaussian smearing. The meta-GGA r²SCAN and the screened hybrid HSE06 each relaxed all the atoms, at a fixed lattice. Each cell is a periodic stack of 200 to 350 atoms or so, and a charge's images are corrected for in a model of layered dielectrics. Each charge has the lowest form that a search found near that site with the charge kept at the defect. Where a level lies outside the stack's gap, one of its charges is only metastable, and may lie several eV over a form that gives its carrier to the bands. A layer's band edges are calculated apart, in the same functional on a k-mesh, and lined up by the potential at its inner atoms. They are the bulk material's, and lack a thin layer's confinement, though a monolayer's are those of the lone sheet. A crystal's have r²SCAN's shift from spin–orbit coupling, which nothing else has, and a glass's lie in the tails of its bands. Against 10 measured levels of dangling bonds at Si and SiC under SiO₂, HSE06 was 0.58 eV off on average (28% of the gap). That failed our check, as it did no better between like cases than predicting no change. On Si its +1/0 levels were on average 0.31 eV too low (28%), and its 0/−1 levels 0.13 eV too high (12%). On SiC those of a C adatom over a second-layer C, which may not be the measured centre, were 2.01 eV too high (62%). Against 46 measured levels of main-group defects in bulk crystals, placed in the middle of such stacks' channels, HSE06 gave a value for 43, and was 0.13 eV off on average (7% of the gap). That missed our marks, but beat predicting no change between like cases. Against 24 measured levels of transition metals placed likewise, HSE06 was 0.18 eV off on average (13% of the gap). That passed our check. Against 7 measured valence offsets of heterojunctions, HSE06 was 0.12 eV off on average (23% of their size). That missed our marks, but beat predicting no change between like cases. HSE06's isotropic hyperfine couplings were a median of 22% from 9 measured ones. That missed our marks, but beat predicting no change between like cases."], "members": [{"member": "9.5 Å into the In₀.₅Ga₀.₅As from interface 2, the (001) interface of In₀.₅Al₀.₅As under In₀.₅Ga₀.₅As (at As54, which was bonded to two Ga and two In)", "note": "In HSE06's charge −3 a neighbouring In has moved into the vacant site and left its own, which makes another defect. So a level between such a charge and another joins two different defects. A cell of twice the area moves HSE06's energy of charge −1 by +0.26 eV and −3 by +0.18 eV, so the values aren't converged to better than that.", "HSE06": 2.65, "HISS": 2.7}, {"member": "6.6 Å into the In₀.₅Ga₀.₅As from interface 1, the (001) interface of In₀.₅Ga₀.₅As under In₀.₅Al₀.₅As (at As66, which was bonded to two Ga and two In)", "note": "In HSE06's charge −3 a neighbouring In has moved into the vacant site and left its own, which makes another defect. So a level between such a charge and another joins two different defects. A cell of twice the area moves HSE06's energy of charge −1 by +0.26 eV and −3 by +0.18 eV, so the values aren't converged to better than that.", "HSE06": 2.65, "HISS": 2.71}, {"member": "3.7 Å into the In₀.₅Ga₀.₅As from interface 1, the (001) interface of In₀.₅Ga₀.₅As under In₀.₅Al₀.₅As (at As86, which was bonded to two Ga and two In)", "note": "In HSE06's charge −3 a neighbouring In has moved into the vacant site and left its own, which makes another defect. So a level between such a charge and another joins two different defects. A cell of twice the area moves HSE06's energy of charge −1 by +0.25 eV and −3 by +0.18 eV, so the values aren't converged to better than that.", "HSE06": 2.68, "HISS": 2.74}, {"member": "0.7 Å into the In₀.₅Ga₀.₅As from interface 1, the (001) interface of In₀.₅Ga₀.₅As under In₀.₅Al₀.₅As (at As98, which was bonded to two In, one Al and one Ga)", "note": "In HSE06's charge −3 a neighbouring In has moved into the vacant site and left its own, which makes another defect. So a level between such a charge and another joins two different defects. A cell of twice the area moves HSE06's energy of charge −3 by +0.19 eV, so the values aren't converged to better than that.", "HSE06": 2.93, "HISS": 2.99}, {"member": "2.2 Å into the In₀.₅Al₀.₅As from interface 1, the (001) interface of In₀.₅Ga₀.₅As under In₀.₅Al₀.₅As (at As117, which was bonded to two Al and two In)", "note": "In HSE06's charge −3 a neighbouring In has moved into the vacant site and left its own, which makes another defect. So a level between such a charge and another joins two different defects. In HSE06 these atoms have left their sites in the clean stack, by up to 1.6 Å: in charge −2, In123. The energies and levels of such a charge include that rearrangement. A cell of twice the area moves HSE06's energy of charge −3 by +0.18 eV, so the values aren't converged to better than that.", "HSE06": 3.18, "HISS": 3.22}], "agreement": {"margin": 0.05, "HISS against HSE06": {"on_each_member's_sign": {"agree": 5, "disagree": 0}, "on_each_pair's_order": {"agree": 7, "disagree": 0, "too_close_to_tell": 3}, "mean_difference": 0.054, "mean_absolute_difference_as_percent_of_the_mean_size": 1.9, "mean_absolute_difference_in_changes_between_members_as_percent_of_their_mean_size": 3.7}}}, {"quantity": "the formation energy of charge +1, in eV, with atoms exchanged with their elements and the Fermi level at the valence edge of In₀.₅Ga₀.₅As", "methods_and_checks": ["Plane-wave PAW DFT, with waves that fade out about a cutoff of 510 eV and end at 561, the one k-point (¼, ¼, ¼) and 0.01 eV of Gaussian smearing. The meta-GGA r²SCAN and the screened hybrid HSE06 each relaxed all the atoms, at a fixed lattice. Each cell is a periodic stack of 200 to 350 atoms or so, and a charge's images are corrected for in a model of layered dielectrics. Each charge has the lowest form that a search found near that site with the charge kept at the defect. Where a level lies outside the stack's gap, one of its charges is only metastable, and may lie several eV over a form that gives its carrier to the bands. A layer's band edges are calculated apart, in the same functional on a k-mesh, and lined up by the potential at its inner atoms. They are the bulk material's, and lack a thin layer's confinement, though a monolayer's are those of the lone sheet. A crystal's have r²SCAN's shift from spin–orbit coupling, which nothing else has, and a glass's lie in the tails of its bands. Against 10 measured levels of dangling bonds at Si and SiC under SiO₂, HSE06 was 0.58 eV off on average (28% of the gap). That failed our check, as it did no better between like cases than predicting no change. On Si its +1/0 levels were on average 0.31 eV too low (28%), and its 0/−1 levels 0.13 eV too high (12%). On SiC those of a C adatom over a second-layer C, which may not be the measured centre, were 2.01 eV too high (62%). Against 46 measured levels of main-group defects in bulk crystals, placed in the middle of such stacks' channels, HSE06 gave a value for 43, and was 0.13 eV off on average (7% of the gap). That missed our marks, but beat predicting no change between like cases. Against 24 measured levels of transition metals placed likewise, HSE06 was 0.18 eV off on average (13% of the gap). That passed our check. Against 7 measured valence offsets of heterojunctions, HSE06 was 0.12 eV off on average (23% of their size). That missed our marks, but beat predicting no change between like cases. HSE06's isotropic hyperfine couplings were a median of 22% from 9 measured ones. That missed our marks, but beat predicting no change between like cases."], "members": [{"member": "9.5 Å into the In₀.₅Ga₀.₅As from interface 2, the (001) interface of In₀.₅Al₀.₅As under In₀.₅Ga₀.₅As (at As54, which was bonded to two Ga and two In)", "note": "In HSE06's charge −3 a neighbouring In has moved into the vacant site and left its own, which makes another defect. So a level between such a charge and another joins two different defects. A cell of twice the area moves HSE06's energy of charge −1 by +0.26 eV and −3 by +0.18 eV, so the values aren't converged to better than that.", "HSE06": 2.07, "HISS": 2.3, "r²SCAN": 2.26}, {"member": "6.6 Å into the In₀.₅Ga₀.₅As from interface 1, the (001) interface of In₀.₅Ga₀.₅As under In₀.₅Al₀.₅As (at As66, which was bonded to two Ga and two In)", "note": "In HSE06's charge −3 a neighbouring In has moved into the vacant site and left its own, which makes another defect. So a level between such a charge and another joins two different defects. A cell of twice the area moves HSE06's energy of charge −1 by +0.26 eV and −3 by +0.18 eV, so the values aren't converged to better than that.", "HSE06": 2.08, "HISS": 2.31, "r²SCAN": 2.26}, {"member": "3.7 Å into the In₀.₅Ga₀.₅As from interface 1, the (001) interface of In₀.₅Ga₀.₅As under In₀.₅Al₀.₅As (at As86, which was bonded to two Ga and two In)", "note": "In HSE06's charge −3 a neighbouring In has moved into the vacant site and left its own, which makes another defect. So a level between such a charge and another joins two different defects. A cell of twice the area moves HSE06's energy of charge −1 by +0.25 eV and −3 by +0.18 eV, so the values aren't converged to better than that.", "HSE06": 2.1, "HISS": 2.33, "r²SCAN": 2.29}, {"member": "0.7 Å into the In₀.₅Ga₀.₅As from interface 1, the (001) interface of In₀.₅Ga₀.₅As under In₀.₅Al₀.₅As (at As98, which was bonded to two In, one Al and one Ga)", "note": "In HSE06's charge −3 a neighbouring In has moved into the vacant site and left its own, which makes another defect. So a level between such a charge and another joins two different defects. A cell of twice the area moves HSE06's energy of charge −3 by +0.19 eV, so the values aren't converged to better than that.", "HSE06": 2.35, "HISS": 2.58, "r²SCAN": 2.54}, {"member": "2.2 Å into the In₀.₅Al₀.₅As from interface 1, the (001) interface of In₀.₅Ga₀.₅As under In₀.₅Al₀.₅As (at As117, which was bonded to two Al and two In)", "note": "In HSE06's charge −3 a neighbouring In has moved into the vacant site and left its own, which makes another defect. So a level between such a charge and another joins two different defects. In HSE06 these atoms have left their sites in the clean stack, by up to 1.6 Å: in charge −2, In123. The energies and levels of such a charge include that rearrangement. A cell of twice the area moves HSE06's energy of charge −3 by +0.18 eV, so the values aren't converged to better than that.", "HSE06": 2.58, "HISS": 2.81, "r²SCAN": 2.77}, {"member": "5.1 Å into the In₀.₅Al₀.₅As from interface 1, the (001) interface of In₀.₅Ga₀.₅As under In₀.₅Al₀.₅As (at As129, which was bonded to two Al and two In)", "note": "In HSE06's charge −3 a neighbouring In has moved into the vacant site and left its own, which makes another defect. So a level between such a charge and another joins two different defects. In HSE06 these atoms have left their sites in the clean stack, by up to 1.6 Å: in charge −2, In138. The energies and levels of such a charge include that rearrangement. A cell of twice the area moves HSE06's energy of charge −3 by +0.17 eV, so the values aren't converged to better than that.", "HSE06": 2.59, "HISS": 2.82, "r²SCAN": 2.79}, {"member": "8.1 Å into the In₀.₅Al₀.₅As from interface 2, the (001) interface of In₀.₅Al₀.₅As under In₀.₅Ga₀.₅As (at As149, which was bonded to two Al and two In)", "note": "Its own record counts from the other face of In₀.₅Ga₀.₅As, whose edge differs by +0.00 eV in HSE06. In HSE06's charge −3 a neighbouring In has moved into the vacant site and left its own, which makes another defect. So a level between such a charge and another joins two different defects. In HSE06 these atoms have left their sites in the clean stack, by up to 1.6 Å: in charge −2, In155. The energies and levels of such a charge include that rearrangement. A cell of twice the area moves HSE06's energy of charge −3 by +0.18 eV, so the values aren't converged to better than that.", "HSE06": 2.6, "HISS": 2.83, "r²SCAN": 2.8}], "agreement": {"margin": 0.05, "all methods": {"on_each_member's_sign": {"agree": 7, "disagree": 0}, "on_each_pair's_order": {"agree": 15, "disagree": 0, "too_close_to_tell": 6}}, "HISS against HSE06": {"on_each_member's_sign": {"agree": 7, "disagree": 0}, "on_each_pair's_order": {"agree": 15, "disagree": 0, "too_close_to_tell": 6}, "mean_difference": 0.23, "mean_absolute_difference_as_percent_of_the_mean_size": 9.8, "mean_absolute_difference_in_changes_between_members_as_percent_of_their_mean_size": 0.0}, "r²SCAN against HSE06": {"on_each_member's_sign": {"agree": 7, "disagree": 0}, "on_each_pair's_order": {"agree": 15, "disagree": 0, "too_close_to_tell": 6}, "mean_difference": 0.191, "mean_absolute_difference_as_percent_of_the_mean_size": 8.2, "mean_absolute_difference_in_changes_between_members_as_percent_of_their_mean_size": 2.6}}}, {"quantity": "the formation energy of charge 0, in eV, with atoms exchanged with their elements", "methods_and_checks": ["Plane-wave PAW DFT, with waves that fade out about a cutoff of 510 eV and end at 561, the one k-point (¼, ¼, ¼) and 0.01 eV of Gaussian smearing. The meta-GGA r²SCAN and the screened hybrid HSE06 each relaxed all the atoms, at a fixed lattice. Each cell is a periodic stack of 200 to 350 atoms or so, and a charge's images are corrected for in a model of layered dielectrics. Each charge has the lowest form that a search found near that site with the charge kept at the defect. Where a level lies outside the stack's gap, one of its charges is only metastable, and may lie several eV over a form that gives its carrier to the bands. A layer's band edges are calculated apart, in the same functional on a k-mesh, and lined up by the potential at its inner atoms. They are the bulk material's, and lack a thin layer's confinement, though a monolayer's are those of the lone sheet. A crystal's have r²SCAN's shift from spin–orbit coupling, which nothing else has, and a glass's lie in the tails of its bands. Against 10 measured levels of dangling bonds at Si and SiC under SiO₂, HSE06 was 0.58 eV off on average (28% of the gap). That failed our check, as it did no better between like cases than predicting no change. On Si its +1/0 levels were on average 0.31 eV too low (28%), and its 0/−1 levels 0.13 eV too high (12%). On SiC those of a C adatom over a second-layer C, which may not be the measured centre, were 2.01 eV too high (62%). Against 46 measured levels of main-group defects in bulk crystals, placed in the middle of such stacks' channels, HSE06 gave a value for 43, and was 0.13 eV off on average (7% of the gap). That missed our marks, but beat predicting no change between like cases. Against 24 measured levels of transition metals placed likewise, HSE06 was 0.18 eV off on average (13% of the gap). That passed our check. Against 7 measured valence offsets of heterojunctions, HSE06 was 0.12 eV off on average (23% of their size). That missed our marks, but beat predicting no change between like cases. HSE06's isotropic hyperfine couplings were a median of 22% from 9 measured ones. That missed our marks, but beat predicting no change between like cases."], "members": [{"member": "9.5 Å into the In₀.₅Ga₀.₅As from interface 2, the (001) interface of In₀.₅Al₀.₅As under In₀.₅Ga₀.₅As (at As54, which was bonded to two Ga and two In)", "note": "In HSE06's charge −3 a neighbouring In has moved into the vacant site and left its own, which makes another defect. So a level between such a charge and another joins two different defects. A cell of twice the area moves HSE06's energy of charge −1 by +0.26 eV and −3 by +0.18 eV, so the values aren't converged to better than that.", "HSE06": 2.85, "HISS": 3.29, "r²SCAN": 2.77}, {"member": "6.6 Å into the In₀.₅Ga₀.₅As from interface 1, the (001) interface of In₀.₅Ga₀.₅As under In₀.₅Al₀.₅As (at As66, which was bonded to two Ga and two In)", "note": "In HSE06's charge −3 a neighbouring In has moved into the vacant site and left its own, which makes another defect. So a level between such a charge and another joins two different defects. A cell of twice the area moves HSE06's energy of charge −1 by +0.26 eV and −3 by +0.18 eV, so the values aren't converged to better than that.", "HSE06": 2.85, "HISS": 3.3, "r²SCAN": 2.77}, {"member": "3.7 Å into the In₀.₅Ga₀.₅As from interface 1, the (001) interface of In₀.₅Ga₀.₅As under In₀.₅Al₀.₅As (at As86, which was bonded to two Ga and two In)", "note": "In HSE06's charge −3 a neighbouring In has moved into the vacant site and left its own, which makes another defect. So a level between such a charge and another joins two different defects. A cell of twice the area moves HSE06's energy of charge −1 by +0.25 eV and −3 by +0.18 eV, so the values aren't converged to better than that.", "HSE06": 2.88, "HISS": 3.32, "r²SCAN": 2.8}, {"member": "0.7 Å into the In₀.₅Ga₀.₅As from interface 1, the (001) interface of In₀.₅Ga₀.₅As under In₀.₅Al₀.₅As (at As98, which was bonded to two In, one Al and one Ga)", "note": "In HSE06's charge −3 a neighbouring In has moved into the vacant site and left its own, which makes another defect. So a level between such a charge and another joins two different defects. A cell of twice the area moves HSE06's energy of charge −3 by +0.19 eV, so the values aren't converged to better than that.", "HSE06": 3.12, "HISS": 3.56, "r²SCAN": 3.05}, {"member": "2.2 Å into the In₀.₅Al₀.₅As from interface 1, the (001) interface of In₀.₅Ga₀.₅As under In₀.₅Al₀.₅As (at As117, which was bonded to two Al and two In)", "note": "In HSE06's charge −3 a neighbouring In has moved into the vacant site and left its own, which makes another defect. So a level between such a charge and another joins two different defects. In HSE06 these atoms have left their sites in the clean stack, by up to 1.6 Å: in charge −2, In123. The energies and levels of such a charge include that rearrangement. A cell of twice the area moves HSE06's energy of charge −3 by +0.18 eV, so the values aren't converged to better than that.", "HSE06": 3.41, "HISS": 3.88, "r²SCAN": 3.35}, {"member": "5.1 Å into the In₀.₅Al₀.₅As from interface 1, the (001) interface of In₀.₅Ga₀.₅As under In₀.₅Al₀.₅As (at As129, which was bonded to two Al and two In)", "note": "In HSE06's charge −3 a neighbouring In has moved into the vacant site and left its own, which makes another defect. So a level between such a charge and another joins two different defects. In HSE06 these atoms have left their sites in the clean stack, by up to 1.6 Å: in charge −2, In138. The energies and levels of such a charge include that rearrangement. A cell of twice the area moves HSE06's energy of charge −3 by +0.17 eV, so the values aren't converged to better than that.", "HSE06": 3.43, "HISS": 3.91, "r²SCAN": 3.38}, {"member": "8.1 Å into the In₀.₅Al₀.₅As from interface 2, the (001) interface of In₀.₅Al₀.₅As under In₀.₅Ga₀.₅As (at As149, which was bonded to two Al and two In)", "note": "Its own record counts from the other face of In₀.₅Ga₀.₅As, whose edge differs by +0.00 eV in HSE06. In HSE06's charge −3 a neighbouring In has moved into the vacant site and left its own, which makes another defect. So a level between such a charge and another joins two different defects. In HSE06 these atoms have left their sites in the clean stack, by up to 1.6 Å: in charge −2, In155. The energies and levels of such a charge include that rearrangement. A cell of twice the area moves HSE06's energy of charge −3 by +0.18 eV, so the values aren't converged to better than that.", "HSE06": 3.43, "HISS": 3.91, "r²SCAN": 3.38}], "agreement": {"margin": 0.05, "all methods": {"on_each_member's_sign": {"agree": 7, "disagree": 0}, "on_each_pair's_order": {"agree": 15, "disagree": 0, "too_close_to_tell": 6}}, "HISS against HSE06": {"on_each_member's_sign": {"agree": 7, "disagree": 0}, "on_each_pair's_order": {"agree": 15, "disagree": 0, "too_close_to_tell": 6}, "mean_difference": 0.457, "mean_absolute_difference_as_percent_of_the_mean_size": 14.6, "mean_absolute_difference_in_changes_between_members_as_percent_of_their_mean_size": 6.7}, "r²SCAN against HSE06": {"on_each_member's_sign": {"agree": 7, "disagree": 0}, "on_each_pair's_order": {"agree": 15, "disagree": 0, "too_close_to_tell": 6}, "mean_difference": -0.0671, "mean_absolute_difference_as_percent_of_the_mean_size": 2.1, "mean_absolute_difference_in_changes_between_members_as_percent_of_their_mean_size": 5.0}}}, {"quantity": "the formation energy of charge −1, in eV, with atoms exchanged with their elements and the Fermi level at the valence edge of In₀.₅Ga₀.₅As", "methods_and_checks": ["Plane-wave PAW DFT, with waves that fade out about a cutoff of 510 eV and end at 561, the one k-point (¼, ¼, ¼) and 0.01 eV of Gaussian smearing. The meta-GGA r²SCAN and the screened hybrid HSE06 each relaxed all the atoms, at a fixed lattice. Each cell is a periodic stack of 200 to 350 atoms or so, and a charge's images are corrected for in a model of layered dielectrics. Each charge has the lowest form that a search found near that site with the charge kept at the defect. Where a level lies outside the stack's gap, one of its charges is only metastable, and may lie several eV over a form that gives its carrier to the bands. A layer's band edges are calculated apart, in the same functional on a k-mesh, and lined up by the potential at its inner atoms. They are the bulk material's, and lack a thin layer's confinement, though a monolayer's are those of the lone sheet. A crystal's have r²SCAN's shift from spin–orbit coupling, which nothing else has, and a glass's lie in the tails of its bands. Against 10 measured levels of dangling bonds at Si and SiC under SiO₂, HSE06 was 0.58 eV off on average (28% of the gap). That failed our check, as it did no better between like cases than predicting no change. On Si its +1/0 levels were on average 0.31 eV too low (28%), and its 0/−1 levels 0.13 eV too high (12%). On SiC those of a C adatom over a second-layer C, which may not be the measured centre, were 2.01 eV too high (62%). Against 46 measured levels of main-group defects in bulk crystals, placed in the middle of such stacks' channels, HSE06 gave a value for 43, and was 0.13 eV off on average (7% of the gap). That missed our marks, but beat predicting no change between like cases. Against 24 measured levels of transition metals placed likewise, HSE06 was 0.18 eV off on average (13% of the gap). That passed our check. Against 7 measured valence offsets of heterojunctions, HSE06 was 0.12 eV off on average (23% of their size). That missed our marks, but beat predicting no change between like cases. HSE06's isotropic hyperfine couplings were a median of 22% from 9 measured ones. That missed our marks, but beat predicting no change between like cases."], "members": [{"member": "9.5 Å into the In₀.₅Ga₀.₅As from interface 2, the (001) interface of In₀.₅Al₀.₅As under In₀.₅Ga₀.₅As (at As54, which was bonded to two Ga and two In)", "note": "In HSE06's charge −3 a neighbouring In has moved into the vacant site and left its own, which makes another defect. So a level between such a charge and another joins two different defects. A cell of twice the area moves HSE06's energy of charge −1 by +0.26 eV and −3 by +0.18 eV, so the values aren't converged to better than that.", "HSE06": 3.53, "HISS": 4.24, "r²SCAN": 3.23}, {"member": "6.6 Å into the In₀.₅Ga₀.₅As from interface 1, the (001) interface of In₀.₅Ga₀.₅As under In₀.₅Al₀.₅As (at As66, which was bonded to two Ga and two In)", "note": "In HSE06's charge −3 a neighbouring In has moved into the vacant site and left its own, which makes another defect. So a level between such a charge and another joins two different defects. A cell of twice the area moves HSE06's energy of charge −1 by +0.26 eV and −3 by +0.18 eV, so the values aren't converged to better than that.", "HSE06": 3.53, "HISS": 4.24, "r²SCAN": 3.23}, {"member": "3.7 Å into the In₀.₅Ga₀.₅As from interface 1, the (001) interface of In₀.₅Ga₀.₅As under In₀.₅Al₀.₅As (at As86, which was bonded to two Ga and two In)", "note": "In HSE06's charge −3 a neighbouring In has moved into the vacant site and left its own, which makes another defect. So a level between such a charge and another joins two different defects. A cell of twice the area moves HSE06's energy of charge −1 by +0.25 eV and −3 by +0.18 eV, so the values aren't converged to better than that.", "HSE06": 3.58, "HISS": 4.29, "r²SCAN": 3.28}, {"member": "0.7 Å into the In₀.₅Ga₀.₅As from interface 1, the (001) interface of In₀.₅Ga₀.₅As under In₀.₅Al₀.₅As (at As98, which was bonded to two In, one Al and one Ga)", "note": "In HSE06's charge −3 a neighbouring In has moved into the vacant site and left its own, which makes another defect. So a level between such a charge and another joins two different defects. A cell of twice the area moves HSE06's energy of charge −3 by +0.19 eV, so the values aren't converged to better than that.", "HSE06": 3.83, "HISS": 4.54, "r²SCAN": 3.53}, {"member": "2.2 Å into the In₀.₅Al₀.₅As from interface 1, the (001) interface of In₀.₅Ga₀.₅As under In₀.₅Al₀.₅As (at As117, which was bonded to two Al and two In)", "note": "In HSE06's charge −3 a neighbouring In has moved into the vacant site and left its own, which makes another defect. So a level between such a charge and another joins two different defects. In HSE06 these atoms have left their sites in the clean stack, by up to 1.6 Å: in charge −2, In123. The energies and levels of such a charge include that rearrangement. A cell of twice the area moves HSE06's energy of charge −3 by +0.18 eV, so the values aren't converged to better than that.", "HSE06": 4.07, "HISS": 4.88, "r²SCAN": 3.83}, {"member": "5.1 Å into the In₀.₅Al₀.₅As from interface 1, the (001) interface of In₀.₅Ga₀.₅As under In₀.₅Al₀.₅As (at As129, which was bonded to two Al and two In)", "note": "In HSE06's charge −3 a neighbouring In has moved into the vacant site and left its own, which makes another defect. So a level between such a charge and another joins two different defects. In HSE06 these atoms have left their sites in the clean stack, by up to 1.6 Å: in charge −2, In138. The energies and levels of such a charge include that rearrangement. A cell of twice the area moves HSE06's energy of charge −3 by +0.17 eV, so the values aren't converged to better than that.", "HSE06": 4.09, "HISS": 4.9, "r²SCAN": 3.85}, {"member": "8.1 Å into the In₀.₅Al₀.₅As from interface 2, the (001) interface of In₀.₅Al₀.₅As under In₀.₅Ga₀.₅As (at As149, which was bonded to two Al and two In)", "note": "Its own record counts from the other face of In₀.₅Ga₀.₅As, whose edge differs by +0.00 eV in HSE06. In HSE06's charge −3 a neighbouring In has moved into the vacant site and left its own, which makes another defect. So a level between such a charge and another joins two different defects. In HSE06 these atoms have left their sites in the clean stack, by up to 1.6 Å: in charge −2, In155. The energies and levels of such a charge include that rearrangement. A cell of twice the area moves HSE06's energy of charge −3 by +0.18 eV, so the values aren't converged to better than that.", "HSE06": 4.09, "HISS": 4.9, "r²SCAN": 3.86}], "agreement": {"margin": 0.05, "all methods": {"on_each_member's_sign": {"agree": 7, "disagree": 0}, "on_each_pair's_order": {"agree": 15, "disagree": 0, "too_close_to_tell": 6}}, "HISS against HSE06": {"on_each_member's_sign": {"agree": 7, "disagree": 0}, "on_each_pair's_order": {"agree": 15, "disagree": 0, "too_close_to_tell": 6}, "mean_difference": 0.753, "mean_absolute_difference_as_percent_of_the_mean_size": 19.7, "mean_absolute_difference_in_changes_between_members_as_percent_of_their_mean_size": 18.2}, "r²SCAN against HSE06": {"on_each_member's_sign": {"agree": 7, "disagree": 0}, "on_each_pair's_order": {"agree": 15, "disagree": 0, "too_close_to_tell": 6}, "mean_difference": -0.273, "mean_absolute_difference_as_percent_of_the_mean_size": 7.1, "mean_absolute_difference_in_changes_between_members_as_percent_of_their_mean_size": 11.9}}}, {"quantity": "the formation energy of charge −2, in eV, with atoms exchanged with their elements and the Fermi level at the valence edge of In₀.₅Ga₀.₅As", "methods_and_checks": ["Plane-wave PAW DFT, with waves that fade out about a cutoff of 510 eV and end at 561, the one k-point (¼, ¼, ¼) and 0.01 eV of Gaussian smearing. The meta-GGA r²SCAN and the screened hybrid HSE06 each relaxed all the atoms, at a fixed lattice. Each cell is a periodic stack of 200 to 350 atoms or so, and a charge's images are corrected for in a model of layered dielectrics. Each charge has the lowest form that a search found near that site with the charge kept at the defect. Where a level lies outside the stack's gap, one of its charges is only metastable, and may lie several eV over a form that gives its carrier to the bands. A layer's band edges are calculated apart, in the same functional on a k-mesh, and lined up by the potential at its inner atoms. They are the bulk material's, and lack a thin layer's confinement, though a monolayer's are those of the lone sheet. A crystal's have r²SCAN's shift from spin–orbit coupling, which nothing else has, and a glass's lie in the tails of its bands. Against 10 measured levels of dangling bonds at Si and SiC under SiO₂, HSE06 was 0.58 eV off on average (28% of the gap). That failed our check, as it did no better between like cases than predicting no change. On Si its +1/0 levels were on average 0.31 eV too low (28%), and its 0/−1 levels 0.13 eV too high (12%). On SiC those of a C adatom over a second-layer C, which may not be the measured centre, were 2.01 eV too high (62%). Against 46 measured levels of main-group defects in bulk crystals, placed in the middle of such stacks' channels, HSE06 gave a value for 43, and was 0.13 eV off on average (7% of the gap). That missed our marks, but beat predicting no change between like cases. Against 24 measured levels of transition metals placed likewise, HSE06 was 0.18 eV off on average (13% of the gap). That passed our check. Against 7 measured valence offsets of heterojunctions, HSE06 was 0.12 eV off on average (23% of their size). That missed our marks, but beat predicting no change between like cases. HSE06's isotropic hyperfine couplings were a median of 22% from 9 measured ones. That missed our marks, but beat predicting no change between like cases."], "members": [{"member": "9.5 Å into the In₀.₅Ga₀.₅As from interface 2, the (001) interface of In₀.₅Al₀.₅As under In₀.₅Ga₀.₅As (at As54, which was bonded to two Ga and two In)", "note": "In HSE06's charge −3 a neighbouring In has moved into the vacant site and left its own, which makes another defect. So a level between such a charge and another joins two different defects. A cell of twice the area moves HSE06's energy of charge −1 by +0.26 eV and −3 by +0.18 eV, so the values aren't converged to better than that.", "HSE06": 4.69, "HISS": 5.66, "r²SCAN": 4.09}, {"member": "6.6 Å into the In₀.₅Ga₀.₅As from interface 1, the (001) interface of In₀.₅Ga₀.₅As under In₀.₅Al₀.₅As (at As66, which was bonded to two Ga and two In)", "note": "In HSE06's charge −3 a neighbouring In has moved into the vacant site and left its own, which makes another defect. So a level between such a charge and another joins two different defects. A cell of twice the area moves HSE06's energy of charge −1 by +0.26 eV and −3 by +0.18 eV, so the values aren't converged to better than that.", "HSE06": 4.7, "HISS": 5.67, "r²SCAN": 4.1}, {"member": "3.7 Å into the In₀.₅Ga₀.₅As from interface 1, the (001) interface of In₀.₅Ga₀.₅As under In₀.₅Al₀.₅As (at As86, which was bonded to two Ga and two In)", "note": "In HSE06's charge −3 a neighbouring In has moved into the vacant site and left its own, which makes another defect. So a level between such a charge and another joins two different defects. A cell of twice the area moves HSE06's energy of charge −1 by +0.25 eV and −3 by +0.18 eV, so the values aren't converged to better than that.", "HSE06": 4.76, "HISS": 5.72, "r²SCAN": 4.17}, {"member": "0.7 Å into the In₀.₅Ga₀.₅As from interface 1, the (001) interface of In₀.₅Ga₀.₅As under In₀.₅Al₀.₅As (at As98, which was bonded to two In, one Al and one Ga)", "note": "In HSE06's charge −3 a neighbouring In has moved into the vacant site and left its own, which makes another defect. So a level between such a charge and another joins two different defects. A cell of twice the area moves HSE06's energy of charge −3 by +0.19 eV, so the values aren't converged to better than that.", "HSE06": 5.01, "HISS": 5.98, "r²SCAN": 4.45}, {"member": "2.2 Å into the In₀.₅Al₀.₅As from interface 1, the (001) interface of In₀.₅Ga₀.₅As under In₀.₅Al₀.₅As (at As117, which was bonded to two Al and two In)", "note": "In HSE06's charge −3 a neighbouring In has moved into the vacant site and left its own, which makes another defect. So a level between such a charge and another joins two different defects. In HSE06 these atoms have left their sites in the clean stack, by up to 1.6 Å: in charge −2, In123. The energies and levels of such a charge include that rearrangement. A cell of twice the area moves HSE06's energy of charge −3 by +0.18 eV, so the values aren't converged to better than that.", "HSE06": 5.36, "HISS": 6.34, "r²SCAN": 4.84}, {"member": "5.1 Å into the In₀.₅Al₀.₅As from interface 1, the (001) interface of In₀.₅Ga₀.₅As under In₀.₅Al₀.₅As (at As129, which was bonded to two Al and two In)", "note": "In HSE06's charge −3 a neighbouring In has moved into the vacant site and left its own, which makes another defect. So a level between such a charge and another joins two different defects. In HSE06 these atoms have left their sites in the clean stack, by up to 1.6 Å: in charge −2, In138. The energies and levels of such a charge include that rearrangement. A cell of twice the area moves HSE06's energy of charge −3 by +0.17 eV, so the values aren't converged to better than that.", "HSE06": 5.39, "HISS": 6.37, "r²SCAN": 4.89}, {"member": "8.1 Å into the In₀.₅Al₀.₅As from interface 2, the (001) interface of In₀.₅Al₀.₅As under In₀.₅Ga₀.₅As (at As149, which was bonded to two Al and two In)", "note": "Its own record counts from the other face of In₀.₅Ga₀.₅As, whose edge differs by +0.00 eV in HSE06. In HSE06's charge −3 a neighbouring In has moved into the vacant site and left its own, which makes another defect. So a level between such a charge and another joins two different defects. In HSE06 these atoms have left their sites in the clean stack, by up to 1.6 Å: in charge −2, In155. The energies and levels of such a charge include that rearrangement. A cell of twice the area moves HSE06's energy of charge −3 by +0.18 eV, so the values aren't converged to better than that.", "HSE06": 5.41, "HISS": 6.39, "r²SCAN": 4.9}], "agreement": {"margin": 0.05, "all methods": {"on_each_member's_sign": {"agree": 7, "disagree": 0}, "on_each_pair's_order": {"agree": 16, "disagree": 0, "too_close_to_tell": 5}}, "HISS against HSE06": {"on_each_member's_sign": {"agree": 7, "disagree": 0}, "on_each_pair's_order": {"agree": 16, "disagree": 0, "too_close_to_tell": 5}, "mean_difference": 0.973, "mean_absolute_difference_as_percent_of_the_mean_size": 19.3, "mean_absolute_difference_in_changes_between_members_as_percent_of_their_mean_size": 2.2}, "r²SCAN against HSE06": {"on_each_member's_sign": {"agree": 7, "disagree": 0}, "on_each_pair's_order": {"agree": 17, "disagree": 0, "too_close_to_tell": 4}, "mean_difference": -0.554, "mean_absolute_difference_as_percent_of_the_mean_size": 11.0, "mean_absolute_difference_in_changes_between_members_as_percent_of_their_mean_size": 13.3}}}, {"quantity": "the formation energy of charge −3, in eV, with atoms exchanged with their elements and the Fermi level at the valence edge of In₀.₅Ga₀.₅As", "methods_and_checks": ["Plane-wave PAW DFT, with waves that fade out about a cutoff of 510 eV and end at 561, the one k-point (¼, ¼, ¼) and 0.01 eV of Gaussian smearing. The meta-GGA r²SCAN and the screened hybrid HSE06 each relaxed all the atoms, at a fixed lattice. Each cell is a periodic stack of 200 to 350 atoms or so, and a charge's images are corrected for in a model of layered dielectrics. Each charge has the lowest form that a search found near that site with the charge kept at the defect. Where a level lies outside the stack's gap, one of its charges is only metastable, and may lie several eV over a form that gives its carrier to the bands. A layer's band edges are calculated apart, in the same functional on a k-mesh, and lined up by the potential at its inner atoms. They are the bulk material's, and lack a thin layer's confinement, though a monolayer's are those of the lone sheet. A crystal's have r²SCAN's shift from spin–orbit coupling, which nothing else has, and a glass's lie in the tails of its bands. Against 10 measured levels of dangling bonds at Si and SiC under SiO₂, HSE06 was 0.58 eV off on average (28% of the gap). That failed our check, as it did no better between like cases than predicting no change. On Si its +1/0 levels were on average 0.31 eV too low (28%), and its 0/−1 levels 0.13 eV too high (12%). On SiC those of a C adatom over a second-layer C, which may not be the measured centre, were 2.01 eV too high (62%). Against 46 measured levels of main-group defects in bulk crystals, placed in the middle of such stacks' channels, HSE06 gave a value for 43, and was 0.13 eV off on average (7% of the gap). That missed our marks, but beat predicting no change between like cases. Against 24 measured levels of transition metals placed likewise, HSE06 was 0.18 eV off on average (13% of the gap). That passed our check. Against 7 measured valence offsets of heterojunctions, HSE06 was 0.12 eV off on average (23% of their size). That missed our marks, but beat predicting no change between like cases. HSE06's isotropic hyperfine couplings were a median of 22% from 9 measured ones. That missed our marks, but beat predicting no change between like cases."], "members": [{"member": "9.5 Å into the In₀.₅Ga₀.₅As from interface 2, the (001) interface of In₀.₅Al₀.₅As under In₀.₅Ga₀.₅As (at As54, which was bonded to two Ga and two In)", "note": "In HSE06's charge −3 a neighbouring In has moved into the vacant site and left its own, which makes another defect. So a level between such a charge and another joins two different defects. A cell of twice the area moves HSE06's energy of charge −1 by +0.26 eV and −3 by +0.18 eV, so the values aren't converged to better than that.", "HSE06": 5.67, "HISS": 6.8, "r²SCAN": 4.84}, {"member": "6.6 Å into the In₀.₅Ga₀.₅As from interface 1, the (001) interface of In₀.₅Ga₀.₅As under In₀.₅Al₀.₅As (at As66, which was bonded to two Ga and two In)", "note": "In HSE06's charge −3 a neighbouring In has moved into the vacant site and left its own, which makes another defect. So a level between such a charge and another joins two different defects. A cell of twice the area moves HSE06's energy of charge −1 by +0.26 eV and −3 by +0.18 eV, so the values aren't converged to better than that.", "HSE06": 5.69, "HISS": 6.81, "r²SCAN": 4.86}, {"member": "3.7 Å into the In₀.₅Ga₀.₅As from interface 1, the (001) interface of In₀.₅Ga₀.₅As under In₀.₅Al₀.₅As (at As86, which was bonded to two Ga and two In)", "note": "In HSE06's charge −3 a neighbouring In has moved into the vacant site and left its own, which makes another defect. So a level between such a charge and another joins two different defects. A cell of twice the area moves HSE06's energy of charge −1 by +0.25 eV and −3 by +0.18 eV, so the values aren't converged to better than that.", "HSE06": 5.75, "HISS": 6.88, "r²SCAN": 4.93}, {"member": "0.7 Å into the In₀.₅Ga₀.₅As from interface 1, the (001) interface of In₀.₅Ga₀.₅As under In₀.₅Al₀.₅As (at As98, which was bonded to two In, one Al and one Ga)", "note": "In HSE06's charge −3 a neighbouring In has moved into the vacant site and left its own, which makes another defect. So a level between such a charge and another joins two different defects. A cell of twice the area moves HSE06's energy of charge −3 by +0.19 eV, so the values aren't converged to better than that.", "HSE06": 6.08, "HISS": 7.24, "r²SCAN": 5.3}, {"member": "2.2 Å into the In₀.₅Al₀.₅As from interface 1, the (001) interface of In₀.₅Ga₀.₅As under In₀.₅Al₀.₅As (at As117, which was bonded to two Al and two In)", "note": "In HSE06's charge −3 a neighbouring In has moved into the vacant site and left its own, which makes another defect. So a level between such a charge and another joins two different defects. In HSE06 these atoms have left their sites in the clean stack, by up to 1.6 Å: in charge −2, In123. The energies and levels of such a charge include that rearrangement. A cell of twice the area moves HSE06's energy of charge −3 by +0.18 eV, so the values aren't converged to better than that.", "HSE06": 6.45, "HISS": 7.61, "r²SCAN": 5.71}, {"member": "5.1 Å into the In₀.₅Al₀.₅As from interface 1, the (001) interface of In₀.₅Ga₀.₅As under In₀.₅Al₀.₅As (at As129, which was bonded to two Al and two In)", "note": "In HSE06's charge −3 a neighbouring In has moved into the vacant site and left its own, which makes another defect. So a level between such a charge and another joins two different defects. In HSE06 these atoms have left their sites in the clean stack, by up to 1.6 Å: in charge −2, In138. The energies and levels of such a charge include that rearrangement. A cell of twice the area moves HSE06's energy of charge −3 by +0.17 eV, so the values aren't converged to better than that.", "HSE06": 6.5, "HISS": 7.66, "r²SCAN": 5.77}, {"member": "8.1 Å into the In₀.₅Al₀.₅As from interface 2, the (001) interface of In₀.₅Al₀.₅As under In₀.₅Ga₀.₅As (at As149, which was bonded to two Al and two In)", "note": "Its own record counts from the other face of In₀.₅Ga₀.₅As, whose edge differs by +0.00 eV in HSE06. In HSE06's charge −3 a neighbouring In has moved into the vacant site and left its own, which makes another defect. So a level between such a charge and another joins two different defects. In HSE06 these atoms have left their sites in the clean stack, by up to 1.6 Å: in charge −2, In155. The energies and levels of such a charge include that rearrangement. A cell of twice the area moves HSE06's energy of charge −3 by +0.18 eV, so the values aren't converged to better than that.", "HSE06": 6.51, "HISS": 7.67, "r²SCAN": 5.77}], "agreement": {"margin": 0.05, "all methods": {"on_each_member's_sign": {"agree": 7, "disagree": 0}, "on_each_pair's_order": {"agree": 18, "disagree": 0, "too_close_to_tell": 3}}, "HISS against HSE06": {"on_each_member's_sign": {"agree": 7, "disagree": 0}, "on_each_pair's_order": {"agree": 18, "disagree": 0, "too_close_to_tell": 3}, "mean_difference": 1.15, "mean_absolute_difference_as_percent_of_the_mean_size": 18.8, "mean_absolute_difference_in_changes_between_members_as_percent_of_their_mean_size": 4.3}, "r²SCAN against HSE06": {"on_each_member's_sign": {"agree": 7, "disagree": 0}, "on_each_pair's_order": {"agree": 18, "disagree": 0, "too_close_to_tell": 3}, "mean_difference": -0.781, "mean_absolute_difference_as_percent_of_the_mean_size": 12.8, "mean_absolute_difference_in_changes_between_members_as_percent_of_their_mean_size": 11.6}}}]}